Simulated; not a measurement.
{"material": "Ni₂Si on InGaP₂(001)", "family": "semiconductors under one contact", "design": {"semiconductor": "InGaP2", "face": "(001)", "contact": "Ni2Si"}, "name": "Ni₂Si on InGaP₂(001)", "semiconductor": "InGaP2", "semiconductor_face": "(001)", "contact": "Ni2Si", "contact_structure": "Co₂Si type", "contact_space_group": "Pnma", "spin": "none, so any magnetic order is left out", "terminating_element": null, "segregated_element": null, "method": "Periodic cells of alternating semiconductor and contact, each with two interfaces and its own orientation of the contact, which takes the strain. The learned potential PET-MAD chose each cell's endings and arrangement. Our DFT code then relaxed all but the semiconductor's middle in r²SCAN (PAW, 480 eV). A barrier joins r²SCAN's Fermi level to the bulk's HSE06 band edges through the electrostatic potential in that middle, with spin–orbit coupling in the valence edge. It and the interface energy are means of the cell's two interfaces. The interface energy is against the bulk semiconductor and the strained contact, whose strain energy is the learned potential's, at the chemical potentials given, which are in the middle of any range that is left free, and against the pure element for any added atoms. That with no reservoir has each cell at the potentials that favour it least, of those that the two crystals allow with the difference between the two mixed elements held as given. A relaxation has settled once its forces are under 0.12 eV/Å and the next step promises under 0.03 eV, or once they are under 0.35 eV/Å and two steps have gained under 0.03 eV.", "check_against_measurements": {"summary": "The calculated electron barriers were compared with 84 published values, for cleanly laid metals and a few silicides on 16 semiconductors, and their difference between two semiconductors under one contact was 0.42 eV off (root mean square), or 0.38 eV without two partly finished cases. Diamond, SiC, GaN and ZnO were then set aside, as their barriers had been 0.6 to 1.2 eV off in separate checks of changing the contact, and on the other eleven it was 0.30 eV off, against 0.58 eV for predicting none, with barriers that were 0.16 eV too low on average, and nearly 0.4 eV on ZnS, ZnTe and CdTe. The difference between two contacts on one III–V crystal was worse than predicting none, and so was that between two nitrides or other such compounds on Si or Ge. On Ge, counting a later comparison, six of the seven contacts that were calculated under 0.35 eV measure 0.49 to 0.60. The ordered alloys, InAs, GaSb, AlSb, AlP, BP, BAs, BeTe, CdSe, the polar faces of CdS, compound contacts on any of these but Si and Ge, hole barriers, interface energies and the effect of changing the face are unchecked.", "properties": {"electron barrier": {"bar": "missed, with an error in a change of 0.42 eV, against a bar of 0.40 and 1.50 for predicting no change, once two partly finished cases are counted", "least_change_taken_as_resolved": "0.45 eV"}}, "failed": {"a barrier's change between two contacts on one III–V crystal": "an error in a change of 0.22 eV, against a bar of 0.40 and 0.17 for predicting no change", "a barrier's change between two nitrides or other such compounds on Si or Ge": "an error in a change of 0.36 eV, against a bar of 0.40 and 0.26 for predicting no change"}}, "notes": ["every interface is clean and at 0 K; the search lets the outer 3 to 4 Å of each crystal mix, which for a reactive metal can take up most or all of the contact, as that may be only 11 Å thick", "the search is short and can miss the lowest arrangement, and the barriers have no image lowering or band bending", "the k-mesh is shifted to leave out the zone's centre, so states at a band's very edge aren't sampled; a negative barrier means that the Fermi level lies in the band, and its size is rough", "VASP supplied the band edges' small steps from the k-mesh to the true extrema, and the spin–orbit shift", "the two mixed elements' chemical potentials differ as the energies of formation of InP and GaP do, or as nearly as the contact allows", "InGaP₂ is an ordered crystal, which stands for the alloy with equal parts"], "caution": "Some of these results are doubtful; see the notes after them.", "electron_barrier_eV": 0.95, "hole_barrier_eV": 0.79, "hse06_band_gap_eV": 1.73, "interface_energy_J_per_m2": 1.24, "interface_energy_with_no_reservoir_J_per_m2": 1.65, "values_are": "means over the cells", "cells_without_a_result": 0, "barrier_standard_error_eV": 0.07, "barrier_standard_error_is": "from the 0.14 eV by which such a contact's cells usually scatter", "chemical_potentials_against_the_elements_eV": {"In": -0.35, "Ga": -0.64, "P": -0.35, "Ni": -0.4, "Si": -0.79}, "cells": [{"contact_face": "(011)", "contact_strains_percent": [0.2, -4.5], "area_angstrom2": 112.1, "formula": "Ga28In29Ni107P63Si48", "electron_barrier_eV": 0.86, "hole_barrier_eV": 0.88, "interface_energy_J_per_m2": 1.28, "rough_electron_barriers_at_the_semiconductors_upper_and_lower_faces_from_the_field_in_its_middle_eV": [0.71, 1.0], "k_mesh": [4, 2, 1], "largest_force_eV_per_angstrom": 0.072, "relaxation_settled": true, "thickest_mixed_layer_angstrom": 0.3, "contact_atoms": 155, "contact_atoms_over_3.6_angstrom_from_the_semiconductors": 97, "structure_from_the_learned_potential": {"lattice_angstrom": [[4.002, 8.004, 0.0], [-12.006, 4.002, 0.0], [1.738, 1.136, 38.638]], "species": ["Ni", "Ni", "Ni", "Ni", "Ni", "Ni", "Si", "Si", "Si", "Si", "Si", "Si", "Si", "Si", "Ni", "Si", "Si", "Si", "Ni", "Si", "Ni", "Ni", "Ni", "Ni", "Ni", "Ni", "Ni", "Ni", "Ni", "Ni", "Ni", "Ni", "Ni", "Ni", "P", "Ni", "In", "Ni", "P", "P", "P", "P", "P", "P", "In", "In", "In", "In", "In", "In", "In", "P", "P", "P", "P", "P", "P", "P", "Ga", "Ga", "Ga", "Ga", "Ga", "Ga", "Ga", "P", "P", "P", "P", "P", "P", "P", "In", "In", "In", "In", "In", "In", "In", "P", "P", "P", "P", "P", "P", "P", "Ga", "Ga", "Ga", "Ga", "Ga", "Ga", "Ga", "P", "P", "P", "P", "P", "P", "P", "In", "In", "In", "In", "In", "In", "In", "P", "P", "P", "P", "P", "P", "P", "Ga", "Ga", "Ga", "Ga", "Ga", "Ga", "Ga", "P", "P", "P", "P", "P", "P", "P", "In", "In", "In", "In", "In", "In", "In", "P", "P", "P", "P", "P", "P", "P", "Ga", "Ga", "Ga", "Ga", "Ga", "Ga", "Ga", "P", "P", "Ni", "Ni", "P", "P", "P", "P", "P", "Ni", "Ni", "Ni", "Ni", "Ni", "Ni", "Ni", "Ni", "Ni", "Ni", "Ni", "Ni", "Si", "Si", "Ni", "Si", "Si", "Ni", "Ni", "Si", "Si", "Si", "Si", "Si", "Si", "Si", "Si", "Ni", "Ni", "Ni", "Ni", "Ni", "Ni", "Ni", "Ni", "Ni", "Ni", "Ni", "Ni", "Ni", "Ni", "Ni", "Ni", "Ni", "Ni", "Ni", "Ni", "Ni", "Ni", "Ni", "Ni", "Si", "Si", "Si", "Si", "Si", "Si", "Si", "Si", "Si", "Si", "Si", "Si", "Ni", "Ni", "Ni", "Ni", "Ni", "Ni", "Ni", "Ni", "Ni", "Ni", "Ni", "Ni", "Ni", "Ni", "Ni", "Ni", "Ni", "Ni", "Ni", "Ni", "Ni", "Ni", "Ni", "Ni", "Si", "Si", "Si", "Si", "Si", "Si", "Si", "Si", "Si", "Si", "Si", "Si", "Ni", "Ni", "Ni", "Ni", "Ni", "Ni", "Ni", "Ni", "Ni", "Ni", "Ni", "Ni", "Ni", "Ni", "Ni", "Ni", "Ni", "Ni"], "cartesian_positions_angstrom": [[-7.393, 4.729, -15.054], [-0.625, 8.739, -15.059], [-0.986, 2.131, -15.004], [-6.373, 10.11, -14.979], [1.976, 4.758, -14.959], [-3.694, 6.272, -14.884], [-8.928, 6.495, -14.892], [-2.639, 4.185, -14.902], [-6.234, 2.52, -14.874], [0.015, 0.059, -14.818], [0.397, 6.495, -14.81], [-5.298, 8.085, -14.798], [-9.09, 3.592, -13.924], [0.327, 3.622, -13.895], [-4.208, 2.897, -13.934], [-5.477, 5.171, -13.888], [-2.712, 1.128, -13.871], [-2.274, 7.782, -13.878], [-6.986, 6.877, -13.828], [-8.143, 9.209, -13.758], [-10.671, 5.548, -13.754], [2.347, 6.942, -13.723], [-3.956, 9.572, -13.729], [-1.409, 5.622, -13.694], [-1.938, 3.127, -12.885], [-7.163, 11.18, -12.824], [-9.352, 7.479, -12.803], [-0.188, 7.666, -12.742], [-3.59, 4.992, -12.687], [-6.157, 8.901, -12.665], [-0.824, 0.924, -12.51], [-8.25, 5.158, -12.534], [-1.792, 9.712, -12.541], [0.913, 5.37, -12.49], [-7.734, 3.016, -11.991], [-5.839, 4.123, -11.818], [-4.246, 7.39, -11.85], [0.344, 2.956, -11.733], [-3.973, 3.038, -11.759], [-7.41, 7.355, -11.727], [-1.037, 4.733, -11.689], [-10.434, 4.957, -11.662], [1.74, 7.48, -11.634], [-1.746, 8.024, -11.118], [-6.022, 10.173, -10.378], [-1.931, 1.847, -10.195], [1.992, 5.49, -9.943], [-6.141, 5.726, -9.899], [-5.977, 2.213, -9.715], [-10.03, 6.53, -9.626], [-1.928, 5.947, -9.611], [-7.915, 9.989, -8.516], [-4.144, 10.04, -8.43], [-3.862, 2.014, -8.35], [-4.08, 6.008, -8.319], [-0.126, 2.028, -8.305], [-8.012, 6.003, -8.229], [0.132, 5.983, -8.211], [-8.079, 3.958, -7.005], [-7.928, 8.073, -7.043], [-3.982, 3.992, -7.013], [-4.006, 8.063, -7.063], [-0.022, -0.04, -7.114], [-0.022, 3.99, -6.94], [0.05, 8.042, -7.003], [-10.067, 3.993, -5.721], [-9.958, 8.002, -5.724], [-6.025, 3.986, -5.739], [-5.969, 8.015, -5.71], [2.038, 7.997, -5.708], [-2.021, 4.013, -5.672], [-1.995, 8.018, -5.746], [-6.003, 10.005, -4.164], [-10.005, 6.003, -4.164], [-6.003, 2.001, -4.164], [-6.003, 6.003, -4.164], [2.001, 6.003, -4.164], [-2.001, 2.001, -4.164], [-2.001, 6.003, -4.164], [-4.002, 10.005, -2.616], [-8.004, 6.003, -2.616], [-4.002, 2.001, -2.616], [-4.002, 6.003, -2.616], [-8.004, 10.005, -2.616], [0.0, 2.001, -2.616], [0.0, 6.003, -2.616], [-8.004, 4.002, -1.308], [-8.004, 8.004, -1.308], [-4.002, 4.002, -1.308], [-4.002, 8.004, -1.308], [0.0, 0.0, -1.308], [0.0, 4.002, -1.308], [0.0, 8.004, -1.308], [-10.005, 4.002, 0.0], [-10.005, 8.004, 0.0], [-6.003, 4.002, 0.0], [-6.003, 8.004, 0.0], [2.001, 8.004, 0.0], [-2.001, 4.002, 0.0], [-2.001, 8.004, 0.0], [-6.003, 10.005, 1.549], [-10.005, 6.003, 1.549], [-6.003, 2.001, 1.549], [-6.003, 6.003, 1.549], [2.001, 6.003, 1.549], [-2.001, 2.001, 1.549], [-2.001, 6.003, 1.549], [-4.002, 10.005, 3.098], [-8.004, 6.003, 3.098], [-4.002, 2.001, 3.098], [-4.002, 6.003, 3.098], [-8.004, 10.005, 3.098], [0.0, 2.001, 3.098], [0.0, 6.003, 3.098], [-8.004, 4.002, 4.406], [-8.004, 8.004, 4.406], [-4.002, 4.002, 4.406], [-4.002, 8.004, 4.406], [0.0, 0.0, 4.406], [0.0, 4.002, 4.406], [0.0, 8.004, 4.406], [-10.017, 4.02, 5.699], [-10.023, 7.995, 5.735], [-5.994, 3.972, 5.694], [-5.999, 7.99, 5.712], [1.999, 8.062, 5.722], [-1.989, 3.938, 5.734], [-1.993, 8.008, 5.71], [1.993, 6.045, 7.212], [-1.997, 5.978, 7.204], [-5.948, 10.019, 7.216], [-6.006, 5.966, 7.23], [-5.954, 2.002, 7.277], [-10.09, 5.989, 7.301], [-2.002, 1.991, 7.398], [-7.985, 10.021, 8.705], [-8.038, 5.915, 8.738], [-3.976, 5.914, 8.752], [-3.967, 9.948, 8.79], [-0.003, 6.099, 8.778], [-4.03, 1.979, 8.953], [-0.021, 1.996, 9.038], [-7.95, 7.973, 9.92], [-3.984, 7.893, 10.058], [-7.981, 3.936, 10.066], [-4.045, 4.011, 10.182], [0.123, 4.189, 10.139], [-7.789, 11.825, 10.219], [-0.136, 7.96, 10.299], [-6.02, 7.82, 11.203], [-9.817, 8.205, 11.319], [1.545, 6.34, 11.502], [-0.423, 1.876, 11.465], [-6.077, 4.148, 11.599], [-5.874, 11.345, 11.581], [-2.191, 8.117, 11.584], [-1.712, 4.273, 11.71], [1.866, 8.51, 11.72], [-3.899, 4.709, 12.502], [-2.749, 10.087, 12.457], [-8.172, 4.52, 12.51], [-2.726, 2.496, 12.52], [-6.387, 9.454, 12.55], [3.63, 7.32, 12.584], [-6.045, 6.17, 12.616], [-0.808, 6.502, 12.709], [-10.086, 6.563, 12.723], [-8.887, 8.731, 13.323], [-3.086, 7.242, 13.512], [-0.54, 3.372, 13.54], [-4.773, 2.228, 13.556], [0.353, 1.212, 13.638], [0.688, 8.447, 13.672], [-8.018, 6.586, 13.639], [1.531, 6.372, 13.729], [-10.122, 3.516, 13.746], [-6.027, 4.066, 13.818], [-4.588, 8.985, 13.754], [-2.118, 5.044, 13.916], [-4.787, 5.964, 14.553], [-7.576, 10.047, 14.633], [1.452, 3.693, 14.683], [-8.009, 3.62, 14.712], [-1.207, 7.634, 14.754], [-2.132, 2.064, 14.74], [-6.497, 7.968, 14.607], [-2.69, 9.489, 14.886], [-3.794, 3.889, 14.906], [-0.121, 5.416, 14.938], [-9.542, 5.484, 14.912], [2.864, 7.974, 14.913], [-4.287, 1.639, 15.779], [-6.956, 5.663, 15.53], [2.389, 5.641, 15.708], [-2.589, 6.063, 15.862], [-5.274, 10.023, 15.719], [0.07, 2.07, 15.761], [0.706, 7.434, 16.087], [-5.993, 3.447, 16.164], [-8.61, 7.458, 16.019], [-1.629, 3.822, 16.107], [-4.282, 7.801, 15.916], [-10.951, 3.82, 16.104], [-2.058, 1.448, 16.976], [-4.776, 5.497, 16.887], [-7.394, 9.457, 16.916], [-1.811, 8.121, 16.968], [-8.484, 4.144, 16.919], [0.866, 4.112, 16.946], [2.969, 7.384, 17.123], [-3.75, 3.415, 17.144], [-6.371, 7.382, 16.956], [-0.67, 5.86, 17.16], [-3.363, 9.841, 17.104], [-10.018, 5.888, 17.119], [0.154, 8.542, 18.075], [-6.537, 4.569, 18.056], [-9.168, 8.547, 18.029], [-3.52, 7.01, 18.025], [-6.128, 10.969, 18.053], [-0.799, 2.981, 18.066], [1.302, 6.281, 18.243], [-5.394, 2.265, 18.264], [-8.047, 6.32, 18.217], [-2.479, 4.954, 18.231], [-5.136, 8.894, 18.157], [0.224, 0.93, 18.222], [-2.905, 2.578, 19.116], [-5.613, 6.584, 19.051], [-8.235, 10.583, 19.105], [-1.195, 6.947, 19.145], [-7.865, 2.932, 19.102], [-10.508, 6.955, 19.125], [2.075, 8.354, 19.378], [-4.628, 4.358, 19.373], [-7.273, 8.376, 19.372], [-0.215, 4.718, 19.41], [-2.903, 8.713, 19.427], [-9.543, 4.72, 19.404], [-0.653, 2.364, 20.287], [-3.376, 6.393, 20.283], [-6.012, 10.375, 20.286], [-0.425, 8.997, 20.31], [-7.088, 4.998, 20.287], [2.271, 5.01, 20.286], [-11.642, 4.315, 20.452], [-2.325, 4.347, 20.434], [-4.984, 8.322, 20.427], [0.742, 6.767, 20.457], [-5.955, 2.756, 20.47], [-8.608, 6.765, 20.447], [-2.435, 1.425, 21.367], [-5.126, 5.435, 21.377], [-7.784, 9.447, 21.401], [-2.1, 7.878, 21.447], [-8.755, 3.871, 21.411], [0.617, 3.886, 21.398], [2.691, 7.193, 21.577], [-3.96, 3.18, 21.545], [-6.645, 7.199, 21.525], [-1.038, 5.854, 21.525], [-3.73, 9.842, 21.578], [-10.376, 5.831, 21.568], [-1.481, 3.511, 22.39], [-4.189, 7.508, 22.463], [-6.859, 11.489, 22.446], [0.219, 7.828, 22.486], [-6.449, 3.833, 22.483], [-9.104, 7.844, 22.474], [-0.525, 1.262, 22.708], [-3.2, 5.302, 22.691], [-5.894, 9.281, 22.719], [1.211, 5.614, 22.784], [-1.458, 9.63, 22.753], [-8.141, 5.611, 22.734]]}, "structure_relaxed_in_r2scan": {"lattice_angstrom": [[4.002, 8.004, 0.0], [-12.006, 4.002, 0.0], [1.732, 1.113, 38.659]], "species": ["Ni", "Ni", "Ni", "Ni", "Ni", "Ni", "Si", "Si", "Si", "Si", "Si", "Si", "Si", "Si", "Ni", "Si", "Si", "Si", "Ni", "Si", "Ni", "Ni", "Ni", "Ni", "Ni", "Ni", "Ni", "Ni", "Ni", "Ni", "Ni", "Ni", "Ni", "Ni", "P", "Ni", "In", "Ni", "P", "P", "P", "P", "P", "P", "In", "In", "In", "In", "In", "In", "In", "P", "P", "P", "P", "P", "P", "P", "Ga", "Ga", "Ga", "Ga", "Ga", "Ga", "Ga", "P", "P", "P", "P", "P", "P", "P", "In", "In", "In", "In", "In", "In", "In", "P", "P", "P", "P", "P", "P", "P", "Ga", "Ga", "Ga", "Ga", "Ga", "Ga", "Ga", "P", "P", "P", "P", "P", "P", "P", "In", "In", "In", "In", "In", "In", "In", "P", "P", "P", "P", "P", "P", "P", "Ga", "Ga", "Ga", "Ga", "Ga", "Ga", "Ga", "P", "P", "P", "P", "P", "P", "P", "In", "In", "In", "In", "In", "In", "In", "P", "P", "P", "P", "P", "P", "P", "Ga", "Ga", "Ga", "Ga", "Ga", "Ga", "Ga", "P", "P", "Ni", "Ni", "P", "P", "P", "P", "P", "Ni", "Ni", "Ni", "Ni", "Ni", "Ni", "Ni", "Ni", "Ni", "Ni", "Ni", "Ni", "Si", "Si", "Ni", "Si", "Si", "Ni", "Ni", "Si", "Si", "Si", "Si", "Si", "Si", "Si", "Si", "Ni", "Ni", "Ni", "Ni", "Ni", "Ni", "Ni", "Ni", "Ni", "Ni", "Ni", "Ni", "Ni", "Ni", "Ni", "Ni", "Ni", "Ni", "Ni", "Ni", "Ni", "Ni", "Ni", "Ni", "Si", "Si", "Si", "Si", "Si", "Si", "Si", "Si", "Si", "Si", "Si", "Si", "Ni", "Ni", "Ni", "Ni", "Ni", "Ni", "Ni", "Ni", "Ni", "Ni", "Ni", "Ni", "Ni", "Ni", "Ni", "Ni", "Ni", "Ni", "Ni", "Ni", "Ni", "Ni", "Ni", "Ni", "Si", "Si", "Si", "Si", "Si", "Si", "Si", "Si", "Si", "Si", "Si", "Si", "Ni", "Ni", "Ni", "Ni", "Ni", "Ni", "Ni", "Ni", "Ni", "Ni", "Ni", "Ni", "Ni", "Ni", "Ni", "Ni", "Ni", "Ni"], "cartesian_positions_angstrom": [[-7.377, 4.744, -15.088], [-0.604, 8.759, -15.091], [-0.959, 2.13, -15.028], [-6.341, 10.131, -15.009], [1.999, 4.792, -14.988], [-3.7, 6.327, -14.876], [-8.943, 6.452, -14.882], [-2.696, 4.242, -14.884], [-6.234, 2.494, -14.856], [-0.016, 0.07, -14.8], [0.381, 6.467, -14.778], [-5.344, 8.103, -14.803], [-9.044, 3.604, -13.943], [0.378, 3.612, -13.909], [-4.199, 2.872, -13.912], [-5.491, 5.204, -13.897], [-2.694, 1.155, -13.868], [-2.24, 7.794, -13.896], [-7.002, 6.882, -13.849], [-8.128, 9.269, -13.8], [-10.665, 5.527, -13.734], [2.319, 6.961, -13.714], [-3.993, 9.561, -13.744], [-1.417, 5.642, -13.676], [-1.892, 3.172, -12.943], [-7.122, 11.186, -12.851], [-9.315, 7.519, -12.848], [-0.174, 7.703, -12.749], [-3.604, 4.985, -12.722], [-6.19, 8.871, -12.643], [-0.828, 0.932, -12.491], [-8.238, 5.16, -12.5], [-1.835, 9.724, -12.542], [0.939, 5.354, -12.479], [-7.718, 3.007, -11.997], [-5.835, 4.134, -11.83], [-4.263, 7.356, -11.877], [0.384, 2.974, -11.733], [-3.946, 3.075, -11.734], [-7.402, 7.31, -11.713], [-1.017, 4.733, -11.676], [-10.421, 4.939, -11.641], [1.735, 7.488, -11.626], [-1.763, 8.022, -11.136], [-6.017, 10.174, -10.392], [-1.897, 1.88, -10.213], [1.98, 5.488, -9.956], [-6.143, 5.685, -9.878], [-5.972, 2.244, -9.735], [-10.039, 6.485, -9.616], [-1.924, 5.955, -9.608], [-7.927, 9.982, -8.519], [-4.143, 10.038, -8.44], [-3.851, 1.996, -8.369], [-4.074, 6.001, -8.325], [-0.125, 2.01, -8.279], [-8.018, 5.997, -8.219], [0.13, 5.973, -8.204], [-8.087, 3.946, -6.999], [-7.931, 8.072, -7.044], [-3.991, 3.98, -7.02], [-4.004, 8.056, -7.068], [-0.035, -0.059, -7.099], [-0.025, 3.981, -6.932], [0.043, 8.035, -7.003], [-10.072, 3.987, -5.713], [-9.962, 8.002, -5.717], [-6.028, 3.986, -5.736], [-5.969, 8.015, -5.709], [2.023, 7.997, -5.7], [-2.028, 4.011, -5.671], [-1.997, 8.014, -5.742], [-6.003, 10.005, -4.164], [-10.005, 6.003, -4.164], [-6.003, 2.001, -4.164], [-6.003, 6.003, -4.164], [2.001, 6.003, -4.164], [-2.001, 2.001, -4.164], [-2.001, 6.003, -4.164], [-4.002, 10.005, -2.616], [-8.004, 6.003, -2.616], [-4.002, 2.001, -2.616], [-4.002, 6.003, -2.616], [-8.004, 10.005, -2.616], [0.0, 2.001, -2.616], [0.0, 6.003, -2.616], [-8.004, 4.002, -1.308], [-8.004, 8.004, -1.308], [-4.002, 4.002, -1.308], [-4.002, 8.004, -1.308], [0.0, 0.0, -1.308], [0.0, 4.002, -1.308], [0.0, 8.004, -1.308], [-10.005, 4.002, 0.0], [-10.005, 8.004, 0.0], [-6.003, 4.002, 0.0], [-6.003, 8.004, 0.0], [2.001, 8.004, 0.0], [-2.001, 4.002, 0.0], [-2.001, 8.004, 0.0], [-6.003, 10.005, 1.549], [-10.005, 6.003, 1.549], [-6.003, 2.001, 1.549], [-6.003, 6.003, 1.549], [2.001, 6.003, 1.549], [-2.001, 2.001, 1.549], [-2.001, 6.003, 1.549], [-4.002, 10.005, 3.098], [-8.004, 6.003, 3.098], [-4.002, 2.001, 3.098], [-4.002, 6.003, 3.098], [-8.004, 10.005, 3.098], [0.0, 2.001, 3.098], [0.0, 6.003, 3.098], [-8.004, 4.002, 4.406], [-8.004, 8.004, 4.406], [-4.002, 4.002, 4.406], [-4.002, 8.004, 4.406], [0.0, 0.0, 4.406], [0.0, 4.002, 4.406], [0.0, 8.004, 4.406], [-10.016, 4.026, 5.701], [-10.019, 8.0, 5.73], [-5.996, 3.97, 5.696], [-6.0, 7.994, 5.712], [2.0, 8.062, 5.725], [-1.996, 3.934, 5.73], [-1.999, 8.009, 5.709], [1.995, 6.045, 7.216], [-2.003, 5.972, 7.194], [-5.955, 10.024, 7.219], [-6.004, 5.964, 7.227], [-5.954, 1.995, 7.28], [-10.087, 5.997, 7.297], [-1.999, 1.988, 7.406], [-7.983, 10.036, 8.72], [-8.037, 5.93, 8.736], [-3.983, 5.912, 8.757], [-3.972, 9.959, 8.794], [-0.014, 6.066, 8.758], [-4.029, 1.958, 8.964], [-0.008, 1.996, 9.039], [-7.938, 7.984, 9.924], [-3.984, 7.895, 10.06], [-7.964, 3.958, 10.058], [-4.045, 4.003, 10.179], [0.141, 4.174, 10.16], [-7.748, 11.84, 10.227], [-0.119, 7.924, 10.29], [-6.012, 7.816, 11.211], [-9.785, 8.262, 11.336], [1.51, 6.37, 11.51], [-0.416, 1.886, 11.448], [-6.099, 4.156, 11.604], [-5.854, 11.304, 11.585], [-2.175, 8.123, 11.566], [-1.725, 4.273, 11.694], [1.887, 8.512, 11.722], [-3.916, 4.675, 12.492], [-2.714, 10.084, 12.456], [-8.19, 4.523, 12.5], [-2.721, 2.498, 12.496], [-6.4, 9.451, 12.567], [3.615, 7.32, 12.59], [-6.075, 6.165, 12.615], [-0.817, 6.528, 12.712], [-10.097, 6.611, 12.728], [-8.894, 8.738, 13.342], [-3.07, 7.276, 13.5], [-0.556, 3.376, 13.537], [-4.753, 2.26, 13.542], [0.363, 1.218, 13.606], [0.697, 8.462, 13.67], [-8.032, 6.588, 13.655], [1.501, 6.375, 13.742], [-10.141, 3.518, 13.747], [-6.034, 4.065, 13.829], [-4.591, 8.964, 13.773], [-2.138, 5.058, 13.884], [-4.771, 5.974, 14.514], [-7.562, 10.042, 14.642], [1.434, 3.737, 14.679], [-8.02, 3.655, 14.698], [-1.213, 7.689, 14.731], [-2.121, 2.071, 14.727], [-6.502, 7.974, 14.62], [-2.701, 9.52, 14.893], [-3.798, 3.923, 14.92], [-0.163, 5.416, 14.94], [-9.567, 5.486, 14.908], [2.877, 7.991, 14.903], [-4.261, 1.668, 15.748], [-6.934, 5.679, 15.521], [2.417, 5.675, 15.694], [-2.544, 6.077, 15.839], [-5.243, 10.042, 15.705], [0.103, 2.087, 15.739], [0.668, 7.423, 16.108], [-6.028, 3.444, 16.201], [-8.65, 7.442, 16.038], [-1.647, 3.806, 16.123], [-4.29, 7.789, 15.917], [-10.974, 3.812, 16.129], [-2.037, 1.451, 16.952], [-4.752, 5.509, 16.857], [-7.368, 9.45, 16.901], [-1.782, 8.128, 16.937], [-8.472, 4.166, 16.896], [0.895, 4.121, 16.926], [2.912, 7.402, 17.136], [-3.792, 3.438, 17.154], [-6.396, 7.392, 16.962], [-0.668, 5.8, 17.173], [-3.358, 9.78, 17.113], [-10.021, 5.849, 17.132], [0.163, 8.596, 18.055], [-6.536, 4.652, 18.029], [-9.161, 8.603, 18.012], [-3.462, 6.998, 18.011], [-6.058, 10.945, 18.033], [-0.743, 2.965, 18.047], [1.271, 6.273, 18.265], [-5.407, 2.258, 18.269], [-8.075, 6.327, 18.237], [-2.494, 4.948, 18.239], [-5.138, 8.88, 18.162], [0.211, 0.924, 18.226], [-2.857, 2.596, 19.08], [-5.566, 6.602, 19.014], [-8.18, 10.601, 19.062], [-1.149, 6.969, 19.113], [-7.814, 2.965, 19.054], [-10.472, 6.976, 19.1], [2.03, 8.319, 19.428], [-4.667, 4.33, 19.409], [-7.31, 8.348, 19.424], [-0.256, 4.694, 19.443], [-2.941, 8.7, 19.464], [-9.594, 4.699, 19.449], [-0.642, 2.365, 20.288], [-3.353, 6.394, 20.287], [-5.988, 10.368, 20.276], [-0.394, 9.001, 20.29], [-7.064, 5.009, 20.264], [2.3, 5.02, 20.266], [-11.701, 4.321, 20.479], [-2.377, 4.356, 20.464], [-5.036, 8.327, 20.45], [0.737, 6.697, 20.494], [-5.957, 2.69, 20.492], [-8.614, 6.699, 20.474], [-2.435, 1.475, 21.367], [-5.125, 5.492, 21.359], [-7.784, 9.512, 21.391], [-2.051, 7.866, 21.442], [-8.691, 3.843, 21.391], [0.673, 3.87, 21.391], [2.664, 7.175, 21.629], [-3.982, 3.17, 21.57], [-6.664, 7.182, 21.558], [-1.063, 5.85, 21.555], [-3.743, 9.822, 21.597], [-10.398, 5.827, 21.593], [-1.437, 3.525, 22.39], [-4.161, 7.508, 22.447], [-6.807, 11.505, 22.423], [0.251, 7.84, 22.471], [-6.408, 3.855, 22.447], [-9.068, 7.872, 22.443], [-0.556, 1.227, 22.742], [-3.237, 5.267, 22.732], [-5.939, 9.251, 22.748], [1.16, 5.583, 22.83], [-1.483, 9.616, 22.775], [-8.183, 5.58, 22.759]]}}, {"contact_face": "(001)", "contact_strains_percent": [5.8, -3.2], "area_angstrom2": 112.1, "formula": "Ga28In28Ni109P63Si48", "electron_barrier_eV": 1.03, "hole_barrier_eV": 0.71, "interface_energy_J_per_m2": 1.33, "k_mesh": [4, 2, 1], "largest_force_eV_per_angstrom": 0.085, "relaxation_settled": true, "thickest_mixed_layer_angstrom": 0.8, "contact_atoms": 157, "contact_atoms_over_3.6_angstrom_from_the_semiconductors": 107, "structure_from_the_learned_potential": {"lattice_angstrom": [[4.002, 8.004, 0.0], [-12.006, 4.002, 0.0], [2.23, -2.834, 38.962]], "species": ["Si", "Si", "Si", "Si", "Si", "Si", "Ni", "Ni", "Ni", "Ni", "Ni", "Ni", "Ni", "Ni", "Ni", "Ni", "Ni", "Ni", "Si", "Si", "Si", "Si", "Si", "Si", "Ni", "Ni", "Ni", "Ni", "Ni", "Ni", "Ni", "Ni", "Ni", "Ni", "Ni", "Ni", "P", "P", "P", "P", "P", "P", "In", "In", "In", "In", "In", "In", "In", "P", "P", "P", "P", "P", "P", "P", "Ga", "Ga", "Ga", "Ga", "Ga", "Ga", "Ga", "P", "P", "P", "P", "P", "P", "P", "In", "In", "In", "In", "In", "In", "In", "P", "P", "P", "P", "P", "P", "P", "Ga", "Ga", "Ga", "Ga", "Ga", "Ga", "Ga", "P", "P", "P", "P", "P", "P", "P", "In", "In", "In", "In", "In", "In", "In", "P", "P", "P", "P", "P", "P", "P", "Ga", "Ga", "Ga", "Ga", "Ga", "Ga", "Ga", "P", "P", "P", "P", "P", "P", "P", "In", "In", "In", "In", "In", "In", "In", "P", "P", "P", "P", "P", "P", "P", "Ga", "Ga", "Ga", "Ga", "Ga", "Ga", "Ga", "P", "P", "Ni", "P", "Ni", "P", "P", "P", "Ni", "P", "P", "Ni", "Ni", "Ni", "Ni", "Ni", "Ni", "Ni", "Ni", "Ni", "Ni", "Si", "Si", "Si", "Si", "Si", "Si", "Ni", "Ni", "Ni", "Ni", "Ni", "Ni", "Ni", "Ni", "Ni", "Ni", "Ni", "Ni", "Si", "Si", "Si", "Si", "Si", "Si", "Ni", "Ni", "Ni", "Ni", "Ni", "Ni", "Ni", "Ni", "Ni", "Ni", "Ni", "Ni", "Si", "Si", "Si", "Si", "Si", "Si", "Ni", "Ni", "Ni", "Ni", "Ni", "Ni", "Ni", "Ni", "Ni", "Ni", "Ni", "Ni", "Si", "Si", "Si", "Si", "Si", "Si", "Ni", "Ni", "Ni", "Ni", "Ni", "Ni", "Ni", "Ni", "Ni", "Ni", "Ni", "Ni", "Si", "Si", "Si", "Si", "Si", "Si", "Ni", "Ni", "Ni", "Ni", "Ni", "Ni", "Ni", "Ni", "Ni", "Ni", "Ni", "Ni", "Si", "Si", "Si", "Si", "Si", "Si", "Ni", "Ni", "Ni", "Ni", "Ni", "Ni", "Ni", "Ni", "Ni", "Ni", "Ni", "Ni"], "cartesian_positions_angstrom": [[-2.71, 2.171, -14.893], [-2.1, 8.205, -14.889], [0.615, 4.187, -14.859], [-5.438, 6.13, -14.812], [-8.09, 10.192, -14.808], [-8.788, 4.202, -14.789], [-3.96, 4.232, -14.756], [-0.735, 6.337, -14.596], [-3.357, 10.348, -14.553], [-10.054, 6.324, -14.494], [-6.731, 8.292, -14.506], [2.567, 8.312, -14.408], [-3.47, 6.652, -13.8], [-0.785, 2.694, -13.697], [-6.148, 10.677, -13.665], [-0.19, 8.764, -13.691], [-9.529, 8.783, -13.615], [-6.954, 4.811, -13.555], [1.188, 6.803, -13.334], [-5.381, 2.904, -13.458], [-2.169, 4.792, -13.404], [-4.767, 8.885, -13.341], [-11.511, 4.867, -13.247], [-8.121, 6.856, -13.245], [0.07, 4.936, -12.702], [-3.082, 2.816, -12.676], [-5.732, 6.927, -12.591], [-2.497, 9.0, -12.629], [-8.44, 10.908, -12.529], [-9.324, 4.934, -12.521], [-4.601, 4.802, -12.49], [-1.523, 6.782, -12.278], [-8.082, 2.888, -12.212], [1.204, 2.918, -12.169], [-7.343, 8.716, -12.1], [1.708, 8.525, -11.931], [-3.67, 7.286, -11.7], [-1.115, 3.389, -11.573], [-6.369, 11.204, -11.559], [-0.431, 8.508, -11.515], [-9.442, 8.515, -11.445], [-6.466, 4.297, -11.439], [-6.041, 2.081, -10.027], [2.11, 6.615, -9.996], [-10.006, 5.928, -9.994], [-6.081, 6.436, -9.922], [-1.89, 5.836, -9.941], [-6.122, 9.439, -9.721], [-1.987, 1.727, -9.684], [0.105, 6.051, -8.397], [-3.995, 9.928, -8.386], [-3.996, 5.966, -8.414], [-8.06, 6.022, -8.346], [-4.072, 2.078, -8.31], [0.086, 1.967, -8.269], [-8.08, 10.052, -8.23], [-7.995, 3.979, -7.086], [-8.086, 8.01, -6.995], [-4.013, 4.046, -7.009], [-3.96, 7.95, -7.05], [0.056, 0.001, -6.932], [0.039, 4.038, -7.058], [-0.032, 8.026, -7.042], [-9.941, 3.996, -5.692], [-10.039, 8.003, -5.678], [-6.017, 4.003, -5.724], [-6.006, 7.993, -5.751], [1.987, 8.015, -5.715], [-1.98, 4.015, -5.741], [-1.999, 7.996, -5.707], [-6.003, 10.005, -4.164], [-10.005, 6.003, -4.164], [-6.003, 2.001, -4.164], [-6.003, 6.003, -4.164], [2.001, 6.003, -4.164], [-2.001, 2.001, -4.164], [-2.001, 6.003, -4.164], [-4.002, 10.005, -2.616], [-8.004, 6.003, -2.616], [-4.002, 2.001, -2.616], [-4.002, 6.003, -2.616], [-8.004, 10.005, -2.616], [0.0, 2.001, -2.616], [0.0, 6.003, -2.616], [-8.004, 4.002, -1.308], [-8.004, 8.004, -1.308], [-4.002, 4.002, -1.308], [-4.002, 8.004, -1.308], [0.0, 0.0, -1.308], [0.0, 4.002, -1.308], [0.0, 8.004, -1.308], [-10.005, 4.002, 0.0], [-10.005, 8.004, 0.0], [-6.003, 4.002, 0.0], [-6.003, 8.004, 0.0], [2.001, 8.004, 0.0], [-2.001, 4.002, 0.0], [-2.001, 8.004, 0.0], [-6.003, 10.005, 1.549], [-10.005, 6.003, 1.549], [-6.003, 2.001, 1.549], [-6.003, 6.003, 1.549], [2.001, 6.003, 1.549], [-2.001, 2.001, 1.549], [-2.001, 6.003, 1.549], [-4.002, 10.005, 3.098], [-8.004, 6.003, 3.098], [-4.002, 2.001, 3.098], [-4.002, 6.003, 3.098], [-8.004, 10.005, 3.098], [0.0, 2.001, 3.098], [0.0, 6.003, 3.098], [-8.004, 4.002, 4.406], [-8.004, 8.004, 4.406], [-4.002, 4.002, 4.406], [-4.002, 8.004, 4.406], [0.0, 0.0, 4.406], [0.0, 4.002, 4.406], [0.0, 8.004, 4.406], [-10.022, 4.066, 5.724], [-9.994, 7.961, 5.775], [-6.014, 4.019, 5.654], [-6.017, 8.004, 5.699], [2.015, 7.996, 5.737], [-1.97, 3.936, 5.691], [-2.009, 7.994, 5.708], [-2.1, 10.05, 7.194], [-1.917, 5.941, 7.188], [-6.095, 10.033, 7.203], [-6.067, 5.984, 7.229], [2.058, 5.991, 7.303], [-1.882, 1.984, 7.331], [-9.968, 5.99, 7.444], [-3.965, 5.926, 8.616], [-4.052, 2.069, 8.642], [-4.12, 10.106, 8.738], [0.026, 6.1, 8.818], [-7.906, 5.869, 8.943], [-7.982, 10.004, 8.931], [0.032, 1.922, 9.015], [-4.024, 7.974, 9.708], [-4.149, 4.008, 9.957], [-0.132, 8.163, 9.96], [-7.801, 7.934, 10.051], [-11.724, 3.941, 10.313], [-8.833, 3.524, 10.604], [-0.043, 4.784, 10.776], [-2.188, 8.383, 11.078], [-2.176, 3.328, 11.122], [-0.224, 2.458, 11.202], [-5.721, 7.681, 11.235], [-7.575, 5.475, 11.286], [-5.868, 4.095, 11.67], [1.302, 7.958, 11.855], [-2.101, 6.116, 11.915], [-10.21, 5.277, 11.91], [-9.07, 7.216, 11.944], [-5.713, 9.713, 12.007], [-2.544, 10.131, 12.423], [3.368, 8.146, 12.445], [-3.537, 4.39, 12.461], [-0.005, 6.207, 12.666], [-5.31, 6.14, 12.763], [-2.372, 2.039, 12.855], [1.105, 3.993, 12.892], [-8.274, 3.953, 13.078], [-7.57, 10.019, 13.128], [-1.731, 7.962, 13.208], [2.16, 6.027, 13.6], [-7.405, 6.048, 13.614], [-4.559, 1.997, 13.694], [-1.104, 3.9, 13.727], [-10.579, 3.956, 13.737], [-3.94, 7.883, 13.822], [-5.782, 3.959, 13.953], [0.147, 1.924, 13.979], [-8.621, 7.923, 14.02], [0.808, 8.033, 14.047], [-5.149, 9.842, 14.081], [-2.377, 5.822, 14.121], [-3.167, 3.51, 14.852], [-5.953, 7.469, 14.836], [-9.246, 5.483, 14.866], [3.437, 7.505, 14.91], [-2.547, 9.513, 14.921], [0.259, 5.417, 14.944], [-4.487, 5.453, 15.112], [-1.798, 1.444, 15.18], [1.492, 3.375, 15.229], [-7.79, 3.383, 15.24], [-7.154, 9.37, 15.274], [-1.048, 7.325, 15.311], [-3.367, 7.328, 15.997], [2.602, 5.36, 15.965], [-6.773, 5.355, 15.888], [-0.064, 9.39, 15.969], [-0.739, 3.336, 15.996], [-6.079, 11.339, 15.964], [-2.078, 5.322, 16.496], [-8.107, 7.34, 16.422], [-5.456, 3.353, 16.405], [1.23, 7.343, 16.426], [0.593, 1.33, 16.409], [-4.776, 9.31, 16.455], [-5.862, 7.375, 17.176], [0.166, 5.385, 17.226], [-9.18, 5.385, 17.182], [-2.522, 9.396, 17.207], [-3.186, 3.364, 17.178], [3.504, 7.38, 17.2], [-4.539, 5.485, 17.46], [1.51, 3.491, 17.504], [-7.869, 3.496, 17.52], [-1.195, 7.512, 17.548], [-1.82, 1.475, 17.474], [-7.186, 9.495, 17.539], [-3.908, 7.883, 18.372], [2.128, 5.889, 18.373], [-7.215, 5.876, 18.345], [-4.579, 1.894, 18.37], [-1.223, 3.867, 18.372], [-10.541, 3.882, 18.373], [-2.586, 5.996, 18.68], [-8.545, 7.985, 18.67], [-5.892, 3.984, 18.672], [0.788, 7.995, 18.634], [0.134, 1.981, 18.623], [-5.221, 9.987, 18.697], [-6.31, 8.019, 19.43], [-0.33, 6.031, 19.414], [-9.633, 6.029, 19.424], [-2.98, 10.03, 19.438], [-3.654, 4.032, 19.404], [3.027, 8.034, 19.42], [-4.979, 6.018, 19.909], [1.023, 4.036, 19.885], [-8.299, 4.025, 19.933], [-1.671, 8.028, 19.927], [-2.352, 2.026, 19.838], [-7.628, 10.034, 19.938], [-3.895, 7.983, 20.678], [2.12, 5.988, 20.673], [-7.207, 5.982, 20.667], [-4.567, 1.978, 20.678], [-1.249, 3.989, 20.642], [-10.539, 3.988, 20.678], [-2.575, 5.878, 20.98], [-8.531, 7.886, 20.967], [-5.881, 3.879, 20.993], [0.743, 7.882, 20.918], [0.123, 1.881, 20.908], [-5.208, 9.874, 21.001], [-5.846, 7.479, 21.845], [0.143, 5.485, 21.788], [-9.16, 5.488, 21.826], [-2.513, 9.487, 21.857], [-3.207, 3.481, 21.831], [3.494, 7.5, 21.81], [-4.521, 5.387, 22.16], [1.507, 3.378, 22.082], [-7.834, 3.373, 22.17], [-1.18, 7.372, 22.132], [-1.869, 1.391, 21.982], [-7.16, 9.371, 22.198], [-3.416, 7.349, 22.922], [2.604, 5.341, 22.89], [-6.758, 5.344, 22.94], [-0.074, 9.352, 22.945], [-0.737, 3.33, 22.816], [-6.084, 11.323, 22.898], [-2.118, 5.322, 23.374], [-8.078, 7.353, 23.372], [-5.447, 3.326, 23.407], [1.236, 7.306, 23.276], [0.641, 1.345, 23.31], [-4.796, 9.333, 23.443]]}, "structure_relaxed_in_r2scan": {"lattice_angstrom": [[4.002, 8.004, 0.0], [-12.006, 4.002, 0.0], [2.254, -2.841, 38.973]], "species": ["Si", "Si", "Si", "Si", "Si", "Si", "Ni", "Ni", "Ni", "Ni", "Ni", "Ni", "Ni", "Ni", "Ni", "Ni", "Ni", "Ni", "Si", "Si", "Si", "Si", "Si", "Si", "Ni", "Ni", "Ni", "Ni", "Ni", "Ni", "Ni", "Ni", "Ni", "Ni", "Ni", "Ni", "P", "P", "P", "P", "P", "P", "In", "In", "In", "In", "In", "In", "In", "P", "P", "P", "P", "P", "P", "P", "Ga", "Ga", "Ga", "Ga", "Ga", "Ga", "Ga", "P", "P", "P", "P", "P", "P", "P", "In", "In", "In", "In", "In", "In", "In", "P", "P", "P", "P", "P", "P", "P", "Ga", "Ga", "Ga", "Ga", "Ga", "Ga", "Ga", "P", "P", "P", "P", "P", "P", "P", "In", "In", "In", "In", "In", "In", "In", "P", "P", "P", "P", "P", "P", "P", "Ga", "Ga", "Ga", "Ga", "Ga", "Ga", "Ga", "P", "P", "P", "P", "P", "P", "P", "In", "In", "In", "In", "In", "In", "In", "P", "P", "P", "P", "P", "P", "P", "Ga", "Ga", "Ga", "Ga", "Ga", "Ga", "Ga", "P", "P", "Ni", "P", "Ni", "P", "P", "P", "Ni", "P", "P", "Ni", "Ni", "Ni", "Ni", "Ni", "Ni", "Ni", "Ni", "Ni", "Ni", "Si", "Si", "Si", "Si", "Si", "Si", "Ni", "Ni", "Ni", "Ni", "Ni", "Ni", "Ni", "Ni", "Ni", "Ni", "Ni", "Ni", "Si", "Si", "Si", "Si", "Si", "Si", "Ni", "Ni", "Ni", "Ni", "Ni", "Ni", "Ni", "Ni", "Ni", "Ni", "Ni", "Ni", "Si", "Si", "Si", "Si", "Si", "Si", "Ni", "Ni", "Ni", "Ni", "Ni", "Ni", "Ni", "Ni", "Ni", "Ni", "Ni", "Ni", "Si", "Si", "Si", "Si", "Si", "Si", "Ni", "Ni", "Ni", "Ni", "Ni", "Ni", "Ni", "Ni", "Ni", "Ni", "Ni", "Ni", "Si", "Si", "Si", "Si", "Si", "Si", "Ni", "Ni", "Ni", "Ni", "Ni", "Ni", "Ni", "Ni", "Ni", "Ni", "Ni", "Ni", "Si", "Si", "Si", "Si", "Si", "Si", "Ni", "Ni", "Ni", "Ni", "Ni", "Ni", "Ni", "Ni", "Ni", "Ni", "Ni", "Ni"], "cartesian_positions_angstrom": [[-2.689, 2.172, -14.917], [-2.086, 8.183, -14.9], [0.638, 4.175, -14.891], [-5.426, 6.096, -14.836], [-8.078, 10.199, -14.836], [-8.79, 4.199, -14.834], [-3.95, 4.224, -14.764], [-0.739, 6.336, -14.602], [-3.399, 10.35, -14.55], [-10.05, 6.317, -14.495], [-6.759, 8.313, -14.498], [2.538, 8.319, -14.4], [-3.46, 6.634, -13.816], [-0.743, 2.685, -13.738], [-6.132, 10.7, -13.692], [-0.156, 8.755, -13.71], [-9.494, 8.782, -13.648], [-6.952, 4.794, -13.586], [1.176, 6.792, -13.317], [-5.399, 2.885, -13.454], [-2.154, 4.793, -13.399], [-4.802, 8.882, -13.3], [-11.502, 4.856, -13.26], [-8.13, 6.844, -13.227], [0.097, 4.899, -12.734], [-3.04, 2.803, -12.717], [-5.733, 6.879, -12.636], [-2.503, 8.974, -12.674], [-8.427, 10.897, -12.546], [-9.302, 4.907, -12.53], [-4.582, 4.752, -12.494], [-1.487, 6.768, -12.271], [-8.05, 2.873, -12.195], [1.216, 2.883, -12.167], [-7.32, 8.686, -12.064], [1.676, 8.481, -11.882], [-3.651, 7.264, -11.71], [-1.068, 3.319, -11.605], [-6.376, 11.165, -11.566], [-0.475, 8.552, -11.521], [-9.453, 8.536, -11.461], [-6.474, 4.363, -11.446], [-6.036, 2.12, -10.058], [2.085, 6.615, -10.003], [-10.008, 5.903, -10.005], [-6.084, 6.479, -9.939], [-1.89, 5.844, -9.943], [-6.135, 9.476, -9.673], [-2.003, 1.77, -9.681], [0.1, 6.038, -8.387], [-3.982, 9.936, -8.388], [-4.003, 5.974, -8.419], [-8.063, 6.026, -8.358], [-4.092, 2.087, -8.309], [0.082, 1.962, -8.274], [-8.106, 10.066, -8.223], [-7.993, 3.984, -7.084], [-8.096, 8.018, -6.999], [-4.019, 4.056, -7.004], [-3.96, 7.951, -7.047], [0.046, 0.007, -6.923], [0.033, 4.034, -7.05], [-0.038, 8.027, -7.041], [-9.946, 3.999, -5.694], [-10.041, 8.001, -5.673], [-6.022, 4.006, -5.721], [-6.014, 7.997, -5.756], [1.981, 8.016, -5.713], [-1.986, 4.016, -5.74], [-2.002, 7.999, -5.704], [-6.003, 10.005, -4.164], [-10.005, 6.003, -4.164], [-6.003, 2.001, -4.164], [-6.003, 6.003, -4.164], [2.001, 6.003, -4.164], [-2.001, 2.001, -4.164], [-2.001, 6.003, -4.164], [-4.002, 10.005, -2.616], [-8.004, 6.003, -2.616], [-4.002, 2.001, -2.616], [-4.002, 6.003, -2.616], [-8.004, 10.005, -2.616], [0.0, 2.001, -2.616], [0.0, 6.003, -2.616], [-8.004, 4.002, -1.308], [-8.004, 8.004, -1.308], [-4.002, 4.002, -1.308], [-4.002, 8.004, -1.308], [0.0, 0.0, -1.308], [0.0, 4.002, -1.308], [0.0, 8.004, -1.308], [-10.005, 4.002, 0.0], [-10.005, 8.004, 0.0], [-6.003, 4.002, 0.0], [-6.003, 8.004, 0.0], [2.001, 8.004, 0.0], [-2.001, 4.002, 0.0], [-2.001, 8.004, 0.0], [-6.003, 10.005, 1.549], [-10.005, 6.003, 1.549], [-6.003, 2.001, 1.549], [-6.003, 6.003, 1.549], [2.001, 6.003, 1.549], [-2.001, 2.001, 1.549], [-2.001, 6.003, 1.549], [-4.002, 10.005, 3.098], [-8.004, 6.003, 3.098], [-4.002, 2.001, 3.098], [-4.002, 6.003, 3.098], [-8.004, 10.005, 3.098], [0.0, 2.001, 3.098], [0.0, 6.003, 3.098], [-8.004, 4.002, 4.406], [-8.004, 8.004, 4.406], [-4.002, 4.002, 4.406], [-4.002, 8.004, 4.406], [0.0, 0.0, 4.406], [0.0, 4.002, 4.406], [0.0, 8.004, 4.406], [-10.018, 4.071, 5.73], [-9.99, 7.968, 5.772], [-6.014, 4.014, 5.662], [-6.015, 8.007, 5.701], [2.014, 8.0, 5.742], [-1.974, 3.944, 5.69], [-2.01, 7.992, 5.709], [-2.105, 10.04, 7.197], [-1.906, 5.942, 7.19], [-6.084, 10.034, 7.205], [-6.061, 5.987, 7.226], [2.071, 5.995, 7.301], [-1.886, 1.993, 7.324], [-9.954, 6.002, 7.448], [-3.96, 5.912, 8.62], [-4.053, 2.06, 8.647], [-4.113, 10.116, 8.754], [0.037, 6.085, 8.821], [-7.886, 5.906, 8.957], [-7.967, 10.038, 8.94], [0.032, 1.971, 8.999], [-4.025, 7.976, 9.691], [-4.149, 3.996, 9.97], [-0.117, 8.15, 9.972], [-7.789, 7.97, 10.058], [-11.668, 3.998, 10.281], [-8.903, 3.534, 10.608], [-0.025, 4.762, 10.77], [-2.182, 8.344, 11.084], [-2.18, 3.308, 11.132], [-0.224, 2.443, 11.207], [-5.704, 7.686, 11.246], [-7.59, 5.43, 11.276], [-5.875, 4.092, 11.697], [1.331, 7.91, 11.865], [-2.099, 6.139, 11.916], [-10.197, 5.293, 11.944], [-9.056, 7.232, 11.923], [-5.669, 9.719, 12.016], [-2.522, 10.11, 12.416], [3.404, 8.108, 12.423], [-3.541, 4.382, 12.45], [0.01, 6.189, 12.644], [-5.329, 6.133, 12.76], [-2.378, 2.01, 12.865], [1.115, 3.978, 12.889], [-8.243, 3.945, 13.117], [-7.546, 9.99, 13.166], [-1.755, 7.947, 13.244], [2.171, 6.036, 13.545], [-7.434, 6.057, 13.579], [-4.567, 1.981, 13.689], [-1.114, 3.902, 13.678], [-10.587, 3.955, 13.728], [-3.962, 7.883, 13.832], [-5.775, 3.951, 13.964], [0.12, 1.923, 13.97], [-8.625, 7.908, 14.027], [0.807, 8.018, 14.064], [-5.152, 9.84, 14.1], [-2.348, 5.798, 14.137], [-3.174, 3.49, 14.838], [-5.974, 7.465, 14.822], [-9.277, 5.495, 14.854], [3.423, 7.501, 14.892], [-2.564, 9.52, 14.93], [0.272, 5.416, 14.911], [-4.472, 5.436, 15.106], [-1.798, 1.415, 15.208], [1.483, 3.364, 15.231], [-7.787, 3.361, 15.27], [-7.149, 9.353, 15.305], [-1.036, 7.293, 15.327], [-3.376, 7.331, 15.973], [2.59, 5.365, 15.929], [-6.797, 5.363, 15.833], [-0.088, 9.394, 15.945], [-0.765, 3.346, 15.947], [-6.086, 11.352, 15.938], [-2.099, 5.33, 16.537], [-8.124, 7.353, 16.462], [-5.477, 3.358, 16.456], [1.219, 7.351, 16.469], [0.566, 1.346, 16.438], [-4.801, 9.322, 16.503], [-5.85, 7.356, 17.144], [0.174, 5.365, 17.189], [-9.167, 5.36, 17.15], [-2.507, 9.374, 17.192], [-3.177, 3.348, 17.15], [3.51, 7.365, 17.167], [-4.556, 5.493, 17.457], [1.495, 3.494, 17.506], [-7.879, 3.498, 17.534], [-1.199, 7.518, 17.552], [-1.838, 1.485, 17.487], [-7.206, 9.502, 17.554], [-3.903, 7.892, 18.369], [2.132, 5.898, 18.36], [-7.207, 5.888, 18.324], [-4.567, 1.904, 18.368], [-1.211, 3.874, 18.362], [-10.542, 3.901, 18.356], [-2.604, 6.031, 18.697], [-8.571, 8.018, 18.694], [-5.911, 4.02, 18.696], [0.77, 8.027, 18.664], [0.115, 2.01, 18.645], [-5.248, 10.028, 18.718], [-6.298, 8.016, 19.385], [-0.31, 6.026, 19.372], [-9.616, 6.028, 19.381], [-2.969, 10.031, 19.4], [-3.637, 4.036, 19.364], [3.043, 8.034, 19.38], [-4.956, 6.019, 19.944], [1.051, 4.038, 19.924], [-8.28, 4.026, 19.968], [-1.654, 8.024, 19.959], [-2.336, 2.031, 19.874], [-7.608, 10.035, 19.99], [-3.907, 8.012, 20.66], [2.106, 6.026, 20.649], [-7.22, 6.011, 20.63], [-4.572, 2.007, 20.66], [-1.253, 4.018, 20.623], [-10.56, 4.03, 20.648], [-2.556, 5.881, 20.988], [-8.509, 7.893, 20.977], [-5.862, 3.884, 21.0], [0.746, 7.891, 20.937], [0.125, 1.896, 20.922], [-5.192, 9.878, 20.997], [-5.852, 7.47, 21.83], [0.143, 5.489, 21.792], [-9.154, 5.493, 21.814], [-2.511, 9.488, 21.842], [-3.201, 3.482, 21.83], [3.482, 7.512, 21.811], [-4.495, 5.359, 22.19], [1.534, 3.356, 22.1], [-7.813, 3.348, 22.186], [-1.165, 7.349, 22.159], [-1.861, 1.377, 22.001], [-7.126, 9.343, 22.228], [-3.43, 7.354, 22.873], [2.602, 5.349, 22.851], [-6.766, 5.346, 22.894], [-0.09, 9.352, 22.911], [-0.738, 3.335, 22.795], [-6.091, 11.338, 22.836], [-2.113, 5.329, 23.416], [-8.064, 7.369, 23.405], [-5.434, 3.344, 23.443], [1.234, 7.308, 23.318], [0.671, 1.356, 23.321], [-4.801, 9.347, 23.444]]}}, {"contact_face": "(101)", "contact_strains_percent": [6.4, -5.0], "area_angstrom2": 96.1, "formula": "Ga24In25Ni73P55Si32", "electron_barrier_eV": 0.91, "hole_barrier_eV": 0.83, "interface_energy_J_per_m2": 1.2, "k_mesh": [4, 4, 1], "largest_force_eV_per_angstrom": 0.107, "relaxation_settled": true, "thickest_mixed_layer_angstrom": 1.4, "contact_atoms": 105, "contact_atoms_over_3.6_angstrom_from_the_semiconductors": 54, "structure_from_the_learned_potential": {"lattice_angstrom": [[4.002, 8.004, 0.0], [-8.004, 8.004, 0.0], [1.272, -1.677, 35.895]], "species": ["Ni", "Ni", "Ni", "Si", "Si", "Si", "Ni", "Ni", "Ni", "Ni", "Ni", "Ni", "Ni", "Ni", "Ni", "Si", "Si", "Si", "Si", "Si", "Si", "Ni", "Ni", "Ni", "P", "Ni", "Ni", "P", "Ni", "Ni", "Ni", "Ni", "P", "Ni", "Ni", "P", "Ni", "P", "P", "In", "In", "In", "In", "In", "In", "In", "P", "P", "P", "P", "P", "P", "Ga", "Ga", "Ga", "Ga", "Ga", "Ga", "P", "P", "P", "P", "P", "P", "In", "In", "In", "In", "In", "In", "P", "P", "P", "P", "P", "P", "Ga", "Ga", "Ga", "Ga", "Ga", "Ga", "P", "P", "P", "P", "P", "P", "In", "In", "In", "In", "In", "In", "P", "P", "P", "P", "P", "P", "Ga", "Ga", "Ga", "Ga", "Ga", "Ga", "P", "P", "P", "P", "P", "P", "In", "In", "In", "In", "In", "In", "P", "P", "P", "P", "P", "P", "Ga", "Ga", "Ga", "Ga", "Ga", "Ga", "P", "P", "Ni", "P", "P", "P", "P", "P", "Ni", "Ni", "Ni", "Si", "Si", "Ni", "Ni", "Ni", "Ni", "Ni", "Ni", "Ni", "Ni", "Ni", "Si", "Si", "Si", "Si", "Si", "Si", "Ni", "Ni", "Ni", "Ni", "Ni", "Ni", "Ni", "Ni", "Ni", "Si", "Si", "Si", "Ni", "Ni", "Ni", "Ni", "Ni", "Ni", "Si", "Si", "Si", "Ni", "Ni", "Ni", "Ni", "Ni", "Ni", "Ni", "Ni", "Ni", "Si", "Si", "Si", "Si", "Si", "Si", "Ni", "Ni", "Ni", "Ni", "Ni", "Ni", "Ni", "Ni", "Ni", "Si", "Si", "Si", "Ni", "Ni", "Ni"], "cartesian_positions_angstrom": [[-0.015, 7.958, -15.492], [-2.595, 10.686, -15.259], [-5.31, 13.318, -15.245], [-2.429, 3.539, -15.285], [0.29, 0.878, -15.019], [-5.102, 6.138, -15.077], [-2.686, 5.717, -15.078], [-0.008, 5.58, -14.786], [-5.142, 10.845, -14.703], [-0.221, 3.05, -14.667], [-5.382, 8.348, -14.598], [-2.649, 8.249, -14.676], [-3.336, 14.699, -14.474], [1.793, 9.389, -14.434], [-0.504, 12.009, -14.307], [-0.811, 9.649, -14.208], [1.636, 7.095, -14.1], [-3.507, 12.416, -14.057], [1.484, 4.237, -13.529], [-1.508, 6.692, -13.367], [-4.017, 9.491, -13.14], [-3.857, 6.343, -13.074], [-2.163, 4.321, -13.038], [-6.848, 9.863, -12.913], [-1.11, 2.357, -12.689], [-4.978, 13.934, -12.69], [-2.191, 11.108, -12.647], [-7.5, 7.644, -12.492], [-2.284, 13.633, -12.419], [0.414, 10.188, -12.388], [0.412, 6.054, -12.343], [-1.851, 8.77, -12.318], [-4.347, 4.379, -12.125], [2.236, 8.316, -12.027], [-5.423, 8.03, -11.829], [0.065, 8.086, -11.538], [1.42, 4.057, -11.32], [-0.759, 4.276, -11.247], [-3.345, 7.561, -11.298], [-4.053, 12.007, -11.141], [1.985, 6.3, -10.066], [-6.011, 9.87, -10.074], [-1.98, 10.028, -10.038], [-5.971, 6.35, -9.898], [2.065, 9.867, -9.855], [-2.073, 5.908, -9.671], [-4.031, 14.069, -8.395], [-0.023, 10.039, -8.381], [-3.996, 9.956, -8.394], [0.085, 1.971, -8.335], [0.072, 6.078, -8.318], [-4.108, 5.948, -8.208], [-4.048, 3.952, -6.962], [-3.98, 8.017, -7.002], [-4.016, 11.992, -7.11], [0.01, 0.006, -6.999], [0.045, 4.028, -7.058], [0.003, 8.047, -7.019], [-2.056, 11.995, -5.712], [-5.99, 8.004, -5.706], [-5.979, 12.006, -5.736], [2.004, 8.016, -5.711], [-1.986, 3.997, -5.738], [-1.985, 8.01, -5.707], [-2.001, 10.005, -4.164], [-6.003, 6.003, -4.164], [-6.003, 10.005, -4.164], [2.001, 6.003, -4.164], [-2.001, 2.001, -4.164], [-2.001, 6.003, -4.164], [0.0, 10.005, -2.616], [-4.002, 6.003, -2.616], [-4.002, 10.005, -2.616], [-4.002, 14.007, -2.616], [0.0, 2.001, -2.616], [0.0, 6.003, -2.616], [-4.002, 4.002, -1.308], [-4.002, 8.004, -1.308], [-4.002, 12.006, -1.308], [0.0, 0.0, -1.308], [0.0, 4.002, -1.308], [0.0, 8.004, -1.308], [-2.001, 12.006, 0.0], [-6.003, 8.004, 0.0], [-6.003, 12.006, 0.0], [2.001, 8.004, 0.0], [-2.001, 4.002, 0.0], [-2.001, 8.004, 0.0], [-2.001, 10.005, 1.549], [-6.003, 6.003, 1.549], [-6.003, 10.005, 1.549], [2.001, 6.003, 1.549], [-2.001, 2.001, 1.549], [-2.001, 6.003, 1.549], [0.0, 10.005, 3.098], [-4.002, 6.003, 3.098], [-4.002, 10.005, 3.098], [-4.002, 14.007, 3.098], [0.0, 2.001, 3.098], [0.0, 6.003, 3.098], [-4.002, 4.002, 4.406], [-4.002, 8.004, 4.406], [-4.002, 12.006, 4.406], [0.0, 0.0, 4.406], [0.0, 4.002, 4.406], [0.0, 8.004, 4.406], [-1.999, 12.049, 5.689], [-6.037, 7.988, 5.734], [-6.032, 12.055, 5.77], [2.014, 7.991, 5.733], [-1.983, 3.989, 5.707], [-1.982, 7.931, 5.657], [-1.981, 9.975, 7.075], [-1.887, 5.977, 7.263], [-1.936, 2.0, 7.266], [-6.172, 10.005, 7.273], [-2.066, 14.002, 7.326], [2.0, 6.062, 7.396], [-4.005, 9.85, 8.522], [-0.022, 9.891, 8.656], [-3.926, 5.938, 8.722], [-4.014, 13.99, 8.966], [-0.004, 6.091, 8.996], [-0.097, 2.247, 9.004], [-4.06, 11.806, 9.755], [0.049, 11.867, 9.859], [-4.024, 7.969, 9.935], [-0.224, 8.117, 10.213], [0.083, 4.212, 10.499], [-0.371, 0.826, 10.903], [-2.058, 11.992, 11.028], [-6.055, 8.115, 11.098], [-3.55, 14.508, 11.116], [-2.253, 8.605, 11.403], [-5.694, 11.553, 11.418], [-2.539, 3.435, 11.694], [-5.068, 5.821, 11.974], [0.763, 8.165, 12.413], [-6.367, 9.749, 12.569], [-3.481, 7.219, 12.618], [-0.963, 4.477, 12.662], [-5.053, 13.318, 12.75], [-2.161, 10.54, 12.8], [2.798, 7.55, 12.828], [-1.106, 2.005, 12.914], [-2.712, 12.855, 13.082], [0.247, 10.225, 13.115], [-6.179, 7.355, 13.148], [-3.446, 4.787, 13.24], [-1.341, 8.415, 13.468], [0.797, 6.174, 13.508], [-4.381, 11.11, 13.457], [-1.71, 6.224, 13.785], [0.712, 3.486, 13.745], [-4.566, 8.853, 13.868], [0.211, 0.648, 14.344], [-2.303, 3.281, 14.569], [-5.027, 5.914, 14.579], [1.565, 8.849, 14.754], [-3.908, 14.334, 14.707], [-1.115, 11.616, 14.754], [2.254, 4.604, 15.056], [-3.25, 7.403, 15.122], [-6.075, 10.112, 15.112], [-2.932, 9.908, 15.083], [-0.54, 4.76, 15.176], [-0.444, 7.236, 15.424], [-3.372, 12.151, 15.336], [-0.659, 9.451, 15.478], [1.918, 6.77, 15.52], [-5.93, 7.692, 15.644], [-0.56, 2.33, 15.68], [-3.179, 5.017, 15.743], [-1.865, 13.339, 16.63], [3.548, 8.034, 16.57], [0.842, 10.671, 16.62], [-4.32, 8.942, 16.741], [1.028, 3.592, 16.819], [-1.721, 6.244, 16.982], [-4.648, 11.152, 16.97], [0.632, 5.794, 17.174], [-2.062, 8.475, 17.085], [-1.825, 10.951, 17.1], [-4.402, 13.617, 17.055], [0.934, 8.295, 17.159], [-6.491, 9.437, 17.473], [-1.264, 4.046, 17.438], [-3.953, 6.789, 17.479], [-6.658, 7.087, 17.787], [-1.346, 1.715, 17.828], [-4.08, 4.402, 17.792], [-3.231, 12.228, 18.494], [2.282, 6.914, 18.43], [-0.584, 9.557, 18.474], [-3.369, 9.858, 18.78], [2.13, 4.502, 18.759], [-0.699, 7.248, 18.851], [-0.003, 0.339, 19.164], [-2.882, 2.99, 19.131], [-5.418, 5.696, 19.181], [-5.181, 8.155, 19.234], [0.234, 2.834, 19.104], [-2.553, 5.506, 19.17], [-5.555, 10.341, 19.535], [-0.203, 5.041, 19.266], [-2.911, 7.7, 19.522], [-4.02, 13.96, 19.754], [1.269, 8.606, 19.624], [-1.442, 11.294, 19.665]]}, "structure_relaxed_in_r2scan": {"lattice_angstrom": [[4.002, 8.004, 0.0], [-8.004, 8.004, 0.0], [1.3, -1.754, 35.886]], "species": ["Ni", "Ni", "Ni", "Si", "Si", "Si", "Ni", "Ni", "Ni", "Ni", "Ni", "Ni", "Ni", "Ni", "Ni", "Si", "Si", "Si", "Si", "Si", "Si", "Ni", "Ni", "Ni", "P", "Ni", "Ni", "P", "Ni", "Ni", "Ni", "Ni", "P", "Ni", "Ni", "P", "Ni", "P", "P", "In", "In", "In", "In", "In", "In", "In", "P", "P", "P", "P", "P", "P", "Ga", "Ga", "Ga", "Ga", "Ga", "Ga", "P", "P", "P", "P", "P", "P", "In", "In", "In", "In", "In", "In", "P", "P", "P", "P", "P", "P", "Ga", "Ga", "Ga", "Ga", "Ga", "Ga", "P", "P", "P", "P", "P", "P", "In", "In", "In", "In", "In", "In", "P", "P", "P", "P", "P", "P", "Ga", "Ga", "Ga", "Ga", "Ga", "Ga", "P", "P", "P", "P", "P", "P", "In", "In", "In", "In", "In", "In", "P", "P", "P", "P", "P", "P", "Ga", "Ga", "Ga", "Ga", "Ga", "Ga", "P", "P", "Ni", "P", "P", "P", "P", "P", "Ni", "Ni", "Ni", "Si", "Si", "Ni", "Ni", "Ni", "Ni", "Ni", "Ni", "Ni", "Ni", "Ni", "Si", "Si", "Si", "Si", "Si", "Si", "Ni", "Ni", "Ni", "Ni", "Ni", "Ni", "Ni", "Ni", "Ni", "Si", "Si", "Si", "Ni", "Ni", "Ni", "Ni", "Ni", "Ni", "Si", "Si", "Si", "Ni", "Ni", "Ni", "Ni", "Ni", "Ni", "Ni", "Ni", "Ni", "Si", "Si", "Si", "Si", "Si", "Si", "Ni", "Ni", "Ni", "Ni", "Ni", "Ni", "Ni", "Ni", "Ni", "Si", "Si", "Si", "Ni", "Ni", "Ni"], "cartesian_positions_angstrom": [[0.009, 7.981, -15.486], [-2.598, 10.69, -15.245], [-5.301, 13.32, -15.208], [-2.453, 3.555, -15.276], [0.216, 0.879, -15.016], [-5.123, 6.174, -15.09], [-2.724, 5.719, -15.08], [0.006, 5.615, -14.784], [-5.113, 10.872, -14.596], [-0.254, 3.057, -14.665], [-5.42, 8.368, -14.585], [-2.608, 8.246, -14.71], [-3.338, 14.728, -14.448], [1.826, 9.398, -14.455], [-0.553, 12.056, -14.302], [-0.814, 9.664, -14.219], [1.636, 7.103, -14.1], [-3.474, 12.436, -14.064], [1.421, 4.244, -13.516], [-1.517, 6.674, -13.373], [-3.98, 9.41, -13.145], [-3.889, 6.342, -13.072], [-2.205, 4.372, -13.033], [-6.933, 9.865, -12.905], [-1.213, 2.399, -12.676], [-4.976, 13.942, -12.693], [-2.211, 11.087, -12.639], [-7.516, 7.642, -12.456], [-2.313, 13.609, -12.423], [0.418, 10.165, -12.41], [0.409, 6.055, -12.334], [-1.83, 8.745, -12.356], [-4.353, 4.375, -12.089], [2.231, 8.315, -12.036], [-5.449, 8.007, -11.829], [0.045, 8.079, -11.422], [1.409, 4.048, -11.302], [-0.78, 4.287, -11.24], [-3.359, 7.57, -11.304], [-4.081, 11.997, -11.17], [1.991, 6.315, -10.078], [-5.994, 9.847, -10.078], [-1.928, 9.996, -10.077], [-5.962, 6.344, -9.904], [2.094, 9.834, -9.855], [-2.074, 5.916, -9.68], [-4.028, 14.053, -8.398], [0.006, 10.042, -8.382], [-3.967, 9.96, -8.423], [0.106, 1.963, -8.329], [0.072, 6.069, -8.321], [-4.096, 5.94, -8.211], [-4.037, 3.947, -6.957], [-3.97, 8.017, -7.015], [-4.001, 11.98, -7.11], [0.022, 0.0, -7.001], [0.048, 4.02, -7.057], [0.011, 8.044, -7.023], [-2.047, 11.996, -5.708], [-5.978, 8.005, -5.708], [-5.972, 12.004, -5.736], [2.011, 8.014, -5.711], [-1.978, 3.998, -5.734], [-1.981, 8.01, -5.708], [-2.001, 10.005, -4.164], [-6.003, 6.003, -4.164], [-6.003, 10.005, -4.164], [2.001, 6.003, -4.164], [-2.001, 2.001, -4.164], [-2.001, 6.003, -4.164], [0.0, 10.005, -2.616], [-4.002, 6.003, -2.616], [-4.002, 10.005, -2.616], [-4.002, 14.007, -2.616], [0.0, 2.001, -2.616], [0.0, 6.003, -2.616], [-4.002, 4.002, -1.308], [-4.002, 8.004, -1.308], [-4.002, 12.006, -1.308], [0.0, 0.0, -1.308], [0.0, 4.002, -1.308], [0.0, 8.004, -1.308], [-2.001, 12.006, 0.0], [-6.003, 8.004, 0.0], [-6.003, 12.006, 0.0], [2.001, 8.004, 0.0], [-2.001, 4.002, 0.0], [-2.001, 8.004, 0.0], [-2.001, 10.005, 1.549], [-6.003, 6.003, 1.549], [-6.003, 10.005, 1.549], [2.001, 6.003, 1.549], [-2.001, 2.001, 1.549], [-2.001, 6.003, 1.549], [0.0, 10.005, 3.098], [-4.002, 6.003, 3.098], [-4.002, 10.005, 3.098], [-4.002, 14.007, 3.098], [0.0, 2.001, 3.098], [0.0, 6.003, 3.098], [-4.002, 4.002, 4.406], [-4.002, 8.004, 4.406], [-4.002, 12.006, 4.406], [0.0, 0.0, 4.406], [0.0, 4.002, 4.406], [0.0, 8.004, 4.406], [-1.997, 12.055, 5.689], [-6.039, 7.997, 5.726], [-6.03, 12.06, 5.769], [2.014, 7.993, 5.735], [-1.987, 3.996, 5.713], [-1.983, 7.937, 5.657], [-1.98, 9.98, 7.077], [-1.894, 5.989, 7.27], [-1.963, 2.001, 7.272], [-6.204, 10.011, 7.269], [-2.068, 14.014, 7.321], [2.006, 6.065, 7.407], [-4.023, 9.858, 8.489], [-0.041, 9.909, 8.685], [-3.939, 5.973, 8.732], [-3.998, 13.985, 8.98], [-0.012, 6.132, 9.004], [-0.121, 2.232, 9.001], [-4.068, 11.784, 9.756], [0.022, 11.905, 9.864], [-4.016, 8.015, 9.934], [-0.237, 8.144, 10.265], [0.056, 4.235, 10.456], [-0.346, 0.776, 10.899], [-2.091, 11.945, 11.047], [-6.026, 8.206, 11.109], [-3.402, 14.451, 11.149], [-2.284, 8.593, 11.448], [-5.749, 11.616, 11.39], [-2.488, 3.461, 11.638], [-5.145, 5.9, 11.888], [0.842, 8.212, 12.449], [-6.382, 9.837, 12.586], [-3.528, 7.227, 12.684], [-0.958, 4.466, 12.682], [-5.024, 13.325, 12.737], [-2.175, 10.534, 12.844], [2.851, 7.53, 12.825], [-1.144, 1.982, 12.904], [-2.684, 12.858, 13.099], [0.243, 10.274, 13.024], [-6.182, 7.454, 13.175], [-3.458, 4.807, 13.172], [-1.287, 8.445, 13.502], [0.81, 6.197, 13.533], [-4.397, 11.158, 13.534], [-1.701, 6.243, 13.757], [0.751, 3.557, 13.758], [-4.559, 8.907, 13.874], [0.184, 0.656, 14.35], [-2.355, 3.305, 14.505], [-5.032, 5.931, 14.516], [1.451, 8.836, 14.711], [-3.893, 14.324, 14.719], [-1.092, 11.596, 14.729], [2.255, 4.626, 15.128], [-3.27, 7.411, 15.13], [-6.131, 10.109, 15.125], [-2.911, 9.916, 15.101], [-0.602, 4.758, 15.165], [-0.442, 7.23, 15.439], [-3.343, 12.154, 15.362], [-0.687, 9.444, 15.534], [1.94, 6.793, 15.536], [-5.921, 7.71, 15.65], [-0.642, 2.332, 15.625], [-3.209, 5.04, 15.709], [-1.801, 13.352, 16.589], [3.589, 8.037, 16.567], [0.856, 10.68, 16.572], [-4.299, 8.951, 16.704], [0.993, 3.544, 16.795], [-1.735, 6.227, 16.947], [-4.616, 11.147, 16.95], [0.656, 5.757, 17.143], [-2.053, 8.461, 17.09], [-1.772, 10.969, 17.146], [-4.331, 13.639, 17.117], [0.981, 8.31, 17.166], [-6.412, 9.439, 17.533], [-1.239, 4.062, 17.468], [-3.932, 6.836, 17.547], [-6.585, 7.103, 17.771], [-1.311, 1.738, 17.785], [-4.026, 4.425, 17.76], [-3.26, 12.152, 18.53], [2.244, 6.858, 18.436], [-0.602, 9.493, 18.504], [-3.397, 9.78, 18.782], [2.125, 4.425, 18.727], [-0.69, 7.185, 18.8], [-0.048, 0.278, 19.114], [-2.905, 2.939, 19.093], [-5.467, 5.622, 19.154], [-5.188, 8.105, 19.335], [0.235, 2.797, 19.11], [-2.55, 5.478, 19.182], [-5.559, 10.298, 19.592], [-0.182, 5.007, 19.315], [-2.898, 7.654, 19.587], [-4.042, 13.902, 19.745], [1.27, 8.575, 19.625], [-1.448, 11.236, 19.678]]}}, {"contact_face": "(010)", "contact_strains_percent": [-0.8, -6.6], "area_angstrom2": 96.1, "formula": "Ga24In30Ni98P55Si47", "electron_barrier_eV": 1.01, "hole_barrier_eV": 0.73, "interface_energy_J_per_m2": 1.17, "k_mesh": [4, 2, 1], "largest_force_eV_per_angstrom": 0.052, "relaxation_settled": true, "thickest_mixed_layer_angstrom": 0.4, "contact_atoms": 145, "contact_atoms_over_3.6_angstrom_from_the_semiconductors": 99, "structure_from_the_learned_potential": {"lattice_angstrom": [[8.004, 0.0, 0.0], [0.0, 12.006, 0.0], [2.3, 4.271, 42.205]], "species": ["Ni", "Ni", "Ni", "Ni", "Ni", "Ni", "Si", "Ni", "Ni", "Si", "Si", "Ni", "Ni", "Si", "Ni", "Ni", "Si", "Si", "Ni", "Ni", "Ni", "Ni", "Si", "Si", "Ni", "Si", "Si", "Ni", "Si", "Ni", "Ni", "Ni", "Si", "Ni", "P", "Ni", "Ni", "P", "P", "P", "Ni", "Ni", "P", "P", "In", "In", "In", "In", "In", "In", "P", "P", "P", "P", "P", "P", "Ga", "Ga", "Ga", "Ga", "Ga", "Ga", "P", "P", "P", "P", "P", "P", "In", "In", "In", "In", "In", "In", "P", "P", "P", "P", "P", "P", "Ga", "Ga", "Ga", "Ga", "Ga", "Ga", "P", "P", "P", "P", "P", "P", "In", "In", "In", "In", "In", "In", "P", "P", "P", "P", "P", "P", "Ga", "Ga", "Ga", "Ga", "Ga", "Ga", "P", "P", "P", "P", "P", "P", "In", "In", "In", "In", "In", "In", "P", "P", "P", "P", "P", "P", "Ga", "Ga", "Ga", "Ga", "Ga", "Ga", "P", "P", "P", "P", "P", "P", "In", "In", "In", "In", "In", "In", "Ni", "Ni", "Ni", "Ni", "Ni", "Ni", "P", "Si", "Ni", "Si", "Si", "Si", "Si", "Ni", "Ni", "Ni", "Ni", "Ni", "Ni", "Si", "Si", "Si", "Ni", "Si", "Si", "Ni", "Si", "Ni", "Ni", "Ni", "Ni", "Ni", "Ni", "Ni", "Ni", "Ni", "Si", "Si", "Si", "Si", "Si", "Si", "Ni", "Ni", "Ni", "Ni", "Ni", "Ni", "Ni", "Ni", "Ni", "Ni", "Ni", "Ni", "Si", "Si", "Si", "Ni", "Ni", "Ni", "Ni", "Ni", "Ni", "Ni", "Ni", "Ni", "Si", "Si", "Si", "Ni", "Ni", "Ni", "Si", "Si", "Si", "Si", "Si", "Si", "Ni", "Ni", "Ni", "Ni", "Ni", "Ni", "Ni", "Ni", "Ni", "Ni", "Ni", "Ni", "Si", "Si", "Si", "Ni", "Ni", "Ni", "Ni", "Ni", "Ni", "Ni", "Ni", "Ni", "Si", "Si", "Si", "Ni", "Ni", "Ni"], "cartesian_positions_angstrom": [[1.417, 9.835, -15.438], [6.78, 1.834, -15.408], [4.265, 1.991, -15.386], [6.904, 9.95, -15.397], [1.63, 5.939, -15.327], [6.515, 6.474, -15.313], [0.242, 7.861, -15.261], [1.227, 2.479, -15.239], [0.37, 0.015, -15.199], [7.945, 4.467, -15.207], [5.544, 11.868, -15.179], [3.776, 10.481, -15.211], [3.014, 8.043, -15.159], [2.628, 0.496, -15.206], [4.145, 5.926, -15.145], [5.673, 4.046, -15.146], [5.238, 8.438, -15.108], [3.057, 3.921, -15.102], [2.016, 11.14, -13.435], [1.273, 8.546, -13.391], [7.349, 3.112, -13.404], [6.729, 0.453, -13.348], [5.866, 5.644, -13.363], [2.663, 6.385, -13.361], [1.607, 4.239, -13.325], [7.879, 10.316, -13.391], [5.27, 2.29, -13.348], [6.716, 8.089, -13.285], [0.797, 1.389, -13.281], [0.209, 6.216, -13.287], [2.977, 2.272, -13.298], [5.528, 10.165, -13.358], [3.406, 9.378, -13.219], [4.274, 0.171, -12.915], [7.864, 4.547, -11.844], [5.6, 4.001, -11.802], [4.287, 6.07, -11.791], [2.43, 0.581, -11.719], [3.264, 4.005, -11.739], [5.029, 8.219, -11.731], [0.338, 11.749, -11.668], [2.727, 7.922, -11.602], [0.446, 7.666, -11.579], [6.032, 11.939, -11.354], [1.871, 9.951, -10.13], [5.984, 2.169, -10.006], [2.143, 6.05, -9.88], [5.851, 9.847, -9.865], [6.012, 5.672, -9.807], [2.176, 2.384, -9.822], [0.032, 2.053, -8.446], [7.947, 9.965, -8.411], [3.827, 10.042, -8.361], [0.06, 5.98, -8.349], [4.112, 2.016, -8.245], [4.047, 5.985, -8.189], [-0.006, 0.006, -7.115], [0.041, 3.986, -7.033], [-0.012, 8.0, -7.046], [3.98, 11.999, -7.013], [4.05, 3.981, -6.928], [3.966, 8.057, -7.013], [6.016, -0.002, -5.743], [6.07, 4.001, -5.689], [5.989, 8.014, -5.728], [1.963, 12.006, -5.732], [2.018, 3.995, -5.695], [1.972, 8.003, -5.711], [6.003, 10.005, -4.164], [6.003, 2.001, -4.164], [6.003, 6.003, -4.164], [2.001, 10.005, -4.164], [2.001, 2.001, -4.164], [2.001, 6.003, -4.164], [8.004, 10.005, -2.616], [0.0, 2.001, -2.616], [0.0, 6.003, -2.616], [4.002, 10.005, -2.616], [4.002, 2.001, -2.616], [4.002, 6.003, -2.616], [0.0, 0.0, -1.308], [0.0, 4.002, -1.308], [0.0, 8.004, -1.308], [4.002, 12.006, -1.308], [4.002, 4.002, -1.308], [4.002, 8.004, -1.308], [6.003, 0.0, 0.0], [6.003, 4.002, 0.0], [6.003, 8.004, 0.0], [2.001, 12.006, 0.0], [2.001, 4.002, 0.0], [2.001, 8.004, 0.0], [6.003, 10.005, 1.549], [6.003, 2.001, 1.549], [6.003, 6.003, 1.549], [2.001, 10.005, 1.549], [2.001, 2.001, 1.549], [2.001, 6.003, 1.549], [8.004, 10.005, 3.098], [0.0, 2.001, 3.098], [0.0, 6.003, 3.098], [4.002, 10.005, 3.098], [4.002, 2.001, 3.098], [4.002, 6.003, 3.098], [0.0, 0.0, 4.406], [0.0, 4.002, 4.406], [0.0, 8.004, 4.406], [4.002, 12.006, 4.406], [4.002, 4.002, 4.406], [4.002, 8.004, 4.406], [6.01, -0.006, 5.71], [6.01, 3.992, 5.708], [6.011, 8.001, 5.714], [1.995, 12.003, 5.706], [1.995, 3.997, 5.713], [1.994, 7.991, 5.712], [1.988, 10.001, 7.253], [6.011, 5.992, 7.26], [6.015, 1.995, 7.266], [1.988, 1.993, 7.266], [6.022, 10.004, 7.269], [1.979, 5.994, 7.275], [3.997, 9.996, 8.777], [4.002, 5.988, 8.787], [4.001, 1.986, 8.786], [0.012, 10.007, 8.841], [0.0, 1.987, 8.846], [7.987, 5.975, 8.849], [4.003, 7.997, 10.07], [4.02, 11.987, 10.079], [3.986, 3.987, 10.081], [7.993, 7.994, 10.136], [0.028, -0.003, 10.177], [7.984, 3.973, 10.181], [2.019, 7.94, 11.398], [5.974, 8.052, 11.42], [5.987, 11.946, 11.445], [2.073, 0.031, 11.451], [5.938, 3.926, 11.446], [2.024, 3.988, 11.456], [5.672, 6.009, 12.874], [2.293, 9.959, 12.894], [2.325, 5.974, 13.031], [5.614, 1.884, 13.027], [2.415, 2.035, 13.062], [5.704, 10.011, 13.101], [4.03, 6.25, 14.96], [3.929, 9.637, 14.997], [6.714, 5.54, 15.168], [1.269, 10.295, 15.195], [4.03, 1.904, 15.238], [6.711, 2.374, 15.219], [0.345, 3.865, 15.298], [7.647, 0.09, 15.323], [1.23, 1.721, 15.268], [5.694, 7.76, 15.367], [2.295, 8.095, 15.358], [2.932, 11.82, 15.402], [4.972, 4.11, 15.381], [5.332, 11.895, 15.466], [2.67, 3.868, 15.47], [6.673, 9.894, 15.483], [1.348, 5.906, 15.452], [0.008, 7.892, 15.524], [4.015, 8.022, 17.011], [5.017, 10.164, 17.125], [2.978, 5.57, 17.084], [5.637, 1.563, 17.122], [1.33, 0.033, 17.153], [2.429, 2.137, 17.2], [7.728, 6.213, 17.183], [6.69, 4.054, 17.171], [0.296, 9.564, 17.18], [5.203, 5.951, 17.211], [2.59, 9.967, 17.272], [1.149, 4.182, 17.388], [7.868, 1.954, 17.367], [3.854, 0.22, 17.455], [6.907, 11.494, 17.45], [4.275, 3.441, 17.426], [6.479, 8.229, 17.477], [1.623, 7.488, 17.463], [2.535, 11.981, 19.245], [5.168, 8.006, 19.244], [7.882, 3.955, 19.229], [7.689, 0.629, 19.265], [2.372, 8.665, 19.244], [5.008, 4.654, 19.209], [0.791, 10.587, 19.159], [3.448, 6.586, 19.102], [6.102, 2.597, 19.157], [1.346, 2.157, 19.248], [4.019, 10.196, 19.236], [6.641, 6.189, 19.188], [3.777, 1.929, 19.322], [6.455, 9.944, 19.333], [1.095, 5.915, 19.289], [2.759, 4.164, 19.27], [5.446, 0.173, 19.342], [0.11, 8.166, 19.319], [5.431, 1.625, 21.166], [0.102, 9.616, 21.161], [2.761, 5.615, 21.124], [3.726, 0.185, 21.196], [6.385, 8.192, 21.204], [1.05, 4.182, 21.185], [4.321, 3.663, 21.179], [6.997, 11.653, 21.23], [1.662, 7.656, 21.198], [1.278, 0.389, 21.14], [3.947, 8.404, 21.147], [6.611, 4.398, 21.113], [2.486, 2.381, 21.173], [5.157, 10.382, 21.188], [7.816, 6.385, 21.127], [2.31, 10.174, 21.139], [4.959, 6.173, 21.094], [7.631, 2.164, 21.134], [2.527, 12.034, 23.1], [5.187, 8.04, 23.127], [7.843, 4.054, 23.109], [7.572, 0.775, 23.113], [2.247, 8.788, 23.083], [4.895, 4.788, 23.066], [0.701, 10.741, 23.06], [3.353, 6.743, 23.042], [6.024, 2.756, 23.066], [1.247, 2.22, 23.051], [3.952, 10.212, 23.095], [6.602, 6.203, 23.014], [3.735, 1.995, 23.089], [6.413, 10.004, 23.139], [1.067, 5.999, 23.071], [2.688, 4.22, 23.091], [5.374, 0.221, 23.11], [0.028, 8.218, 23.11], [5.364, 1.725, 25.02], [0.041, 9.719, 25.017], [2.719, 5.725, 25.021], [3.736, 0.191, 25.019], [6.385, 8.241, 25.062], [1.033, 4.239, 25.047], [4.234, 3.779, 25.015], [6.902, 11.78, 25.08], [1.588, 7.762, 25.013], [1.235, 0.425, 24.982], [3.923, 8.415, 25.066], [6.569, 4.428, 25.054], [2.438, 2.416, 24.938], [5.163, 10.372, 25.026], [7.787, 6.405, 24.932], [2.281, 10.207, 24.97], [4.941, 6.22, 24.921], [7.575, 2.217, 24.983]]}, "structure_relaxed_in_r2scan": {"lattice_angstrom": [[8.004, 0.0, 0.0], [0.0, 12.006, 0.0], [2.312, 4.27, 42.206]], "species": ["Ni", "Ni", "Ni", "Ni", "Ni", "Ni", "Si", "Ni", "Ni", "Si", "Si", "Ni", "Ni", "Si", "Ni", "Ni", "Si", "Si", "Ni", "Ni", "Ni", "Ni", "Si", "Si", "Ni", "Si", "Si", "Ni", "Si", "Ni", "Ni", "Ni", "Si", "Ni", "P", "Ni", "Ni", "P", "P", "P", "Ni", "Ni", "P", "P", "In", "In", "In", "In", "In", "In", "P", "P", "P", "P", "P", "P", "Ga", "Ga", "Ga", "Ga", "Ga", "Ga", "P", "P", "P", "P", "P", "P", "In", "In", "In", "In", "In", "In", "P", "P", "P", "P", "P", "P", "Ga", "Ga", "Ga", "Ga", "Ga", "Ga", "P", "P", "P", "P", "P", "P", "In", "In", "In", "In", "In", "In", "P", "P", "P", "P", "P", "P", "Ga", "Ga", "Ga", "Ga", "Ga", "Ga", "P", "P", "P", "P", "P", "P", "In", "In", "In", "In", "In", "In", "P", "P", "P", "P", "P", "P", "Ga", "Ga", "Ga", "Ga", "Ga", "Ga", "P", "P", "P", "P", "P", "P", "In", "In", "In", "In", "In", "In", "Ni", "Ni", "Ni", "Ni", "Ni", "Ni", "P", "Si", "Ni", "Si", "Si", "Si", "Si", "Ni", "Ni", "Ni", "Ni", "Ni", "Ni", "Si", "Si", "Si", "Ni", "Si", "Si", "Ni", "Si", "Ni", "Ni", "Ni", "Ni", "Ni", "Ni", "Ni", "Ni", "Ni", "Si", "Si", "Si", "Si", "Si", "Si", "Ni", "Ni", "Ni", "Ni", "Ni", "Ni", "Ni", "Ni", "Ni", "Ni", "Ni", "Ni", "Si", "Si", "Si", "Ni", "Ni", "Ni", "Ni", "Ni", "Ni", "Ni", "Ni", "Ni", "Si", "Si", "Si", "Ni", "Ni", "Ni", "Si", "Si", "Si", "Si", "Si", "Si", "Ni", "Ni", "Ni", "Ni", "Ni", "Ni", "Ni", "Ni", "Ni", "Ni", "Ni", "Ni", "Si", "Si", "Si", "Ni", "Ni", "Ni", "Ni", "Ni", "Ni", "Ni", "Ni", "Ni", "Si", "Si", "Si", "Ni", "Ni", "Ni"], "cartesian_positions_angstrom": [[1.382, 9.802, -15.449], [6.744, 1.804, -15.415], [4.248, 2.005, -15.388], [6.892, 9.988, -15.423], [1.605, 5.963, -15.332], [6.496, 6.465, -15.317], [0.225, 7.839, -15.253], [1.2, 2.468, -15.247], [0.391, 0.021, -15.212], [7.947, 4.467, -15.211], [5.52, 11.844, -15.186], [3.738, 10.478, -15.224], [3.03, 8.041, -15.176], [2.633, 0.499, -15.21], [4.126, 5.905, -15.141], [5.682, 4.044, -15.17], [5.254, 8.455, -15.143], [3.042, 3.907, -15.127], [2.017, 11.114, -13.448], [1.29, 8.532, -13.394], [7.346, 3.087, -13.425], [6.72, 0.435, -13.358], [5.901, 5.633, -13.361], [2.649, 6.37, -13.366], [1.601, 4.235, -13.374], [7.881, 10.293, -13.412], [5.27, 2.264, -13.351], [6.72, 8.101, -13.32], [0.791, 1.369, -13.289], [0.223, 6.24, -13.252], [2.981, 2.281, -13.276], [5.51, 10.17, -13.389], [3.405, 9.366, -13.234], [4.267, 0.174, -12.884], [7.878, 4.522, -11.853], [5.595, 3.996, -11.813], [4.297, 6.075, -11.813], [2.401, 0.57, -11.725], [3.273, 4.021, -11.752], [5.021, 8.239, -11.746], [0.316, 11.716, -11.678], [2.718, 7.901, -11.593], [0.422, 7.696, -11.564], [6.012, 11.943, -11.347], [1.884, 9.918, -10.12], [5.978, 2.185, -10.005], [2.151, 6.044, -9.876], [5.856, 9.845, -9.867], [6.033, 5.658, -9.83], [2.175, 2.377, -9.824], [0.032, 2.059, -8.443], [7.946, 9.976, -8.414], [3.835, 10.035, -8.365], [0.068, 5.982, -8.351], [4.107, 2.015, -8.25], [4.069, 5.973, -8.208], [-0.004, 0.016, -7.117], [0.046, 3.988, -7.033], [-0.006, 8.001, -7.045], [3.974, 11.999, -7.012], [4.054, 3.978, -6.927], [3.974, 8.044, -7.019], [6.011, 0.0, -5.746], [6.071, 4.001, -5.686], [5.994, 8.018, -5.73], [1.964, 12.008, -5.73], [2.021, 3.998, -5.694], [1.98, 8.003, -5.713], [6.003, 10.005, -4.164], [6.003, 2.001, -4.164], [6.003, 6.003, -4.164], [2.001, 10.005, -4.164], [2.001, 2.001, -4.164], [2.001, 6.003, -4.164], [8.004, 10.005, -2.616], [0.0, 2.001, -2.616], [0.0, 6.003, -2.616], [4.002, 10.005, -2.616], [4.002, 2.001, -2.616], [4.002, 6.003, -2.616], [0.0, 0.0, -1.308], [0.0, 4.002, -1.308], [0.0, 8.004, -1.308], [4.002, 12.006, -1.308], [4.002, 4.002, -1.308], [4.002, 8.004, -1.308], [6.003, 0.0, 0.0], [6.003, 4.002, 0.0], [6.003, 8.004, 0.0], [2.001, 12.006, 0.0], [2.001, 4.002, 0.0], [2.001, 8.004, 0.0], [6.003, 10.005, 1.549], [6.003, 2.001, 1.549], [6.003, 6.003, 1.549], [2.001, 10.005, 1.549], [2.001, 2.001, 1.549], [2.001, 6.003, 1.549], [8.004, 10.005, 3.098], [0.0, 2.001, 3.098], [0.0, 6.003, 3.098], [4.002, 10.005, 3.098], [4.002, 2.001, 3.098], [4.002, 6.003, 3.098], [0.0, 0.0, 4.406], [0.0, 4.002, 4.406], [0.0, 8.004, 4.406], [4.002, 12.006, 4.406], [4.002, 4.002, 4.406], [4.002, 8.004, 4.406], [6.007, -0.004, 5.714], [6.007, 3.994, 5.709], [6.008, 8.001, 5.716], [1.996, 12.004, 5.708], [1.996, 3.998, 5.716], [1.994, 7.993, 5.714], [1.984, 10.001, 7.252], [6.011, 5.991, 7.258], [6.013, 1.996, 7.267], [1.987, 1.993, 7.266], [6.017, 10.004, 7.27], [1.979, 5.994, 7.275], [3.99, 9.993, 8.778], [4.004, 5.988, 8.786], [4.0, 1.988, 8.792], [0.008, 10.01, 8.839], [-0.002, 1.987, 8.843], [7.987, 5.974, 8.846], [3.997, 7.993, 10.076], [3.998, 11.984, 10.082], [3.992, 3.99, 10.089], [7.991, 7.993, 10.13], [0.017, -0.001, 10.175], [7.985, 3.973, 10.177], [2.006, 7.925, 11.398], [5.977, 8.062, 11.415], [5.973, 11.947, 11.436], [2.048, 0.036, 11.459], [5.951, 3.929, 11.453], [2.018, 3.996, 11.454], [5.668, 6.024, 12.863], [2.287, 9.942, 12.876], [2.301, 5.967, 13.056], [5.609, 1.878, 13.023], [2.403, 2.054, 13.061], [5.731, 10.015, 13.104], [4.048, 6.246, 14.952], [3.918, 9.634, 14.982], [6.714, 5.502, 15.138], [1.28, 10.34, 15.158], [4.031, 1.918, 15.223], [6.726, 2.384, 15.191], [0.352, 3.852, 15.349], [7.642, 0.087, 15.384], [1.214, 1.697, 15.249], [5.713, 7.732, 15.398], [2.288, 8.116, 15.399], [2.974, 11.804, 15.444], [4.957, 4.113, 15.426], [5.331, 11.911, 15.486], [2.655, 3.869, 15.508], [6.651, 9.899, 15.487], [1.332, 5.905, 15.463], [0.007, 7.902, 15.541], [4.022, 8.02, 16.99], [4.984, 10.173, 17.109], [2.978, 5.602, 17.069], [5.644, 1.593, 17.089], [1.333, 0.035, 17.15], [2.394, 2.141, 17.193], [7.691, 6.228, 17.172], [6.698, 4.048, 17.156], [0.3, 9.606, 17.13], [5.207, 5.946, 17.212], [2.587, 9.964, 17.276], [1.151, 4.214, 17.417], [7.862, 1.947, 17.383], [3.868, 0.263, 17.485], [6.873, 11.483, 17.482], [4.251, 3.417, 17.452], [6.489, 8.273, 17.493], [1.599, 7.486, 17.486], [2.525, 11.96, 19.235], [5.151, 8.002, 19.225], [7.87, 3.929, 19.224], [7.73, 0.616, 19.261], [2.406, 8.667, 19.242], [5.04, 4.656, 19.197], [0.787, 10.567, 19.149], [3.43, 6.59, 19.109], [6.081, 2.596, 19.162], [1.346, 2.187, 19.27], [4.023, 10.227, 19.256], [6.627, 6.233, 19.211], [3.753, 1.912, 19.362], [6.44, 9.934, 19.37], [1.066, 5.897, 19.313], [2.784, 4.186, 19.295], [5.472, 0.196, 19.371], [0.133, 8.184, 19.334], [5.385, 1.629, 21.18], [0.066, 9.621, 21.164], [2.723, 5.616, 21.131], [3.72, 0.156, 21.196], [6.377, 8.175, 21.194], [1.043, 4.162, 21.185], [4.351, 3.666, 21.173], [7.022, 11.654, 21.229], [1.687, 7.65, 21.192], [1.302, 0.436, 21.133], [3.966, 8.448, 21.145], [6.633, 4.451, 21.104], [2.49, 2.431, 21.185], [5.163, 10.425, 21.199], [7.819, 6.433, 21.135], [2.261, 10.158, 21.143], [4.914, 6.162, 21.094], [7.578, 2.147, 21.134], [2.518, 11.996, 23.105], [5.172, 8.01, 23.125], [7.826, 4.026, 23.105], [7.616, 0.765, 23.117], [2.298, 8.774, 23.088], [4.945, 4.788, 23.069], [0.68, 10.745, 23.064], [3.34, 6.735, 23.044], [5.994, 2.761, 23.074], [1.239, 2.252, 23.046], [3.957, 10.237, 23.092], [6.603, 6.242, 23.012], [3.708, 1.946, 23.08], [6.394, 9.965, 23.132], [1.048, 5.958, 23.064], [2.743, 4.235, 23.099], [5.418, 0.238, 23.122], [0.084, 8.237, 23.111], [5.359, 1.696, 25.021], [0.034, 9.701, 25.017], [2.714, 5.705, 25.019], [3.727, 0.184, 25.024], [6.382, 8.236, 25.045], [1.028, 4.238, 25.037], [4.291, 3.747, 25.017], [6.948, 11.744, 25.076], [1.628, 7.739, 25.02], [1.266, 0.46, 24.989], [3.948, 8.443, 25.067], [6.601, 4.467, 25.049], [2.442, 2.468, 24.926], [5.16, 10.409, 25.028], [7.788, 6.451, 24.929], [2.257, 10.188, 24.958], [4.917, 6.207, 24.917], [7.548, 2.207, 24.967]]}}], "notes_on_the_results": {"notes": ["in cells 1, 2 and 3 the two interfaces together are rich in the semiconductor's anions, as the search could choose among a face's endings and add atoms; a real contact with fewer to draw on could have another barrier", "the search could add or remove atoms at the chemical potentials given, as if from a reservoir, and the interface energy includes what that gained; had the two crystals been their only source, with pure elements left over or the alloy's proportions shifted, the same cells would give 1.65 J/m², or less if those elements reacted in turn", "along (001) this ordered alloy is a stack of pure planes, and the search tried only three of each face's four endings, so which parent compound's layer meets the contact, and a surplus of up to a plane, may come from that limit or from only a slight preference"]}, "run_times": ["structure search with the learned potential PET-MAD, 4 runs (209 to 276 atoms): 1,011 to 1,658 s each on 16 vCPUs (AMD EPYC, Intel Xeon).", "r²SCAN relaxation in our DFT code, 3 runs (254 to 276 atoms): 256 to 395 s each on 60 vCPUs (AMD EPYC, Intel Xeon).", "r²SCAN single point in our DFT code (275 atoms): 1,162 s on 60 vCPUs (AMD EPYC).", "r²SCAN single point in our DFT code, 3 runs (209 to 276 atoms): 222 to 308 s each on 60 vCPUs (AMD EPYC, Intel Xeon).", "r²SCAN relaxation in our DFT code (209 atoms): 293 s on 16 vCPUs (AMD EPYC)."]}